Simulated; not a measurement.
{"material": "K in Al at 850 K", "family": "solutes at the grain boundaries of a chip's metals", "design": {"metal": "Al", "solute": "K", "kelvin": 850}, "subject": "A solute's segregation to high-angle grain boundaries of a metal", "method": "The DFT code: r²SCAN with PAW at 420 eV and Gaussian smearing of 0.2 eV, extrapolated to none, with spin where the host is Ni, and a starting spin on solutes that may keep one. One solute lies in a cube of 108 atoms, or at one of three high-angle boundaries in a periodic bicrystal of 88 to 100. The learned potential PET-OMat (or PET-MAD, for O and F in Ni) picks up to four sites at each, and DFT relaxes them. The boundaries' widths, the harmonic vibrations and the thermal expansion come from such a potential. White and Coghlan's isotherm combines the sites. Each energy is corrected, from DFT's stress, for the strain that the cell would release if the grain could swell or the boundary widen. The boundary's stiffness is the potential's.", "check_against_measurements": {"summary": "Fourteen pairs, eleven in Cu or Ni and one each in Al, Pt and Nb, were compared with tracer diffusion, Auger spectra, microanalysis and boundary energies (among them Divinski and co-workers' on Ag, Bi, Ge and Ni in Cu), whose methods can differ by 0.3 eV, and by 0.9 for Fe in Cu. The change between two solutes, which was tested only in Cu and Ni, was 0.28 eV off, against 0.46 for predicting no change (in Cu alone, 0.27 against 0.34), with 17 of 18 large changes in the right direction, and our values were on average 0.2 eV too strong, and up to 0.5, or 0.7 for Co in Nb, a metal that isn't offered because one of our boundaries in it is unsound. The measured values were about 0.6 of ours, so the error grows with the strength, and none stronger than −1.1 eV was checked outside Fe. In Fe, which isn't offered, ten pairs did worse than predicting no change (0.55 against 0.35). Six more pairs, whose measurements are probably only bounds, came out 0.2 to 0.7 eV stronger than those, and nothing checks a solute in Ag, the deepest site or the added volume. The clean boundaries' energies, which the reports print, failed a check against hot metals (0.92 J/m² in Cu, against 0.63).", "properties": {"free energy of segregation to the boundaries": {"bar": "missed, with an error in a change of 0.28 eV on the fourteen pairs that we picked after seeing the measurements and before calculating, which is just at the bar and beats the 0.46 of predicting no change, and of 0.47 eV, with 12 of 18 large changes in the right direction, under the rules as first written, where predicting no change gives 0.39", "least_change_taken_as_resolved": "0.55 eV"}}, "failed": {"a clean boundary's energy": "an error in a change of 0.60 in the logarithm, against a bar of 0.30 and 0.50 for predicting no change"}}, "limits": "Three ordered boundaries stand for a polycrystal's. The sites fill independently, so solutes neither attract nor repel one another, beyond their own images 7 to 10 Å away. Whether the solute would dissolve or precipitate isn't tested. A site is set aside if the boundary rebuilds around it and stays so without the solute. In the small cell one grain can slide about 1 Å towards a solute. Such sites are kept, and their number is rough. A solute with no preference comes out near −0.05 eV, since the sites that are counted can make several monolayers. A solute with spin starts from one state in each cell, and no lower one is sought. In test cells of non-magnetic metals, of which only Cu's had a grain boundary, other starts lowered none by more than 0.13 eV, except Co in Au (0.7 eV).", "values": [{"property": "volume that one dissolved atom adds", "value": 22.174, "unit": "Å³"}, {"property": "free energy of segregation to the boundaries", "value": -1.717, "unit": "eV"}, {"property": "segregation energy at the deepest site that was calculated", "value": -2.531, "unit": "eV"}], "free_energy_of_segregation_eV_by_kelvin": {"400": -1.832, "500": -1.802, "600": -1.774, "700": -1.749, "800": -1.727, "900": -1.707}, "report": "Al is fcc here, with a = 3.993 Å and a bulk modulus of 92 GPa.\nIn the grain, K (in place of one Al, 12 neighbours at 2.96 Å and the next at 3.97) changes the volume by +22.17 Å³, or +139% of one Al atom's. The learned potential PET-OMat relaxed that cell, and r²SCAN relaxed it further.\nThe energy to move one K from the grain to each site, without vibrations, so that a negative one attracts it. The learned potential PET-OMat picked and first relaxed these sites, and r²SCAN in the DFT code relaxed them further wherever its forces asked for that. A site's number names a place in that clean boundary, and is the same for every solute in this metal. Its count can take in other sites that are nearly alike.\n  Σ5(210) tilt, clean 0.66 J/m² at 0 K:\n    -2.53 eV, counted as 5.6 sites/nm² (in place of one Al, 1.3 Å from site 1, with like sites only 2.54 Å apart, 20 neighbours at 3.06–4.21 Å and the next at 4.74)\n    -2.03 eV, counted as 5.6 sites/nm² (in place of one Al, 0.1 Å from site 2, 12 neighbours at 3.10–3.17 Å and the next at 3.94)\n    -1.80 eV, counted as 11.2 sites/nm² (in place of one Al, 0.7 Å from site 3, 15 neighbours at 3.00–3.58 Å and the next at 3.92)\n  Σ9(221) tilt, clean 0.61 J/m² at 0 K:\n    -1.93 eV, counted as 4.2 sites/nm² (in place of one Al, 1.0 Å from site 2, with like sites only 2.82 Å apart, 15 neighbours at 3.00–3.72 Å and the next at 4.23), with an unstable mode in the potential\n    -1.91 eV, counted as 8.4 sites/nm² (in place of one Al, 0.4 Å from site 5, with like sites only 2.82 Å apart, 14 neighbours at 3.07–3.37 Å and the next at 4.22)\n    -1.81 eV, counted as 4.2 sites/nm² (in place of one Al, 0.9 Å from site 3, with like sites only 2.82 Å apart, 15 neighbours at 3.00–3.64 Å and the next at 4.27)\n    -1.46 eV, counted as 4.2 sites/nm² (interstitial, with the grains slid, 16 neighbours at 2.91–3.74 Å and the next at 3.88)\n    Sites set aside, since the metal stayed rebuilt in the potential once the solute was gone: 1.\n  Σ5(100) twist, clean 0.49 J/m² at 0 K:\n    -1.21 eV, counted as 5.0 sites/nm² (in place of one Al, with the grains slid, 12 neighbours at 3.05–3.10 Å and the next at 3.87)\n    -0.58 eV, counted as 20.1 sites/nm² (in place of one Al, 1.0 Å from site 3, with like sites only 2.79 Å apart, 6 neighbours at 3.03–3.15 Å and the next at 3.31)\n    Sites set aside, since the metal stayed rebuilt in the potential once the solute was gone: 1.\nTo the three boundaries together, at 850 K and a quarter of a monolayer, the free energy of segregation is -1.72 eV. It would be -1.96 without the vibrations and thermal expansion, which are the learned potential's, on the structures that it relaxed.\nThe isotherm gives every solute a lone atom's energy, even on neighbouring sites. If only every second one could fill where like sites are marked as close, and no site but those listed, the free energy would be -1.65 eV.", "cells": [{"cell": "clean grain", "dft_version": "0.2.0", "k_mesh": [8, 8, 8], "energy_eV": -58364.29508489518, "stress_GPa": [[-0.036, 0.0, -0.0], [0.0, -0.036, 0.0], [-0.0, 0.0, -0.036]], "total_site_moment_bohr_magnetons": 0.0, "start_made_by": "the ideal lattice", "start_angstrom": {"symbols": ["Al", "Al", "Al", "Al", "Al", "Al", "Al", "Al", "Al", "Al", "Al", "Al", "Al", "Al", "Al", "Al", "Al", "Al", "Al", "Al", "Al", "Al", "Al", "Al", "Al", "Al", "Al", "Al", "Al", "Al", "Al", "Al", "Al", "Al", "Al", "Al", "Al", "Al", "Al", "Al", "Al", "Al", "Al", "Al", "Al", "Al", "Al", "Al", "Al", "Al", "Al", "Al", "Al", "Al", "Al", "Al", "Al", "Al", "Al", "Al", "Al", "Al", "Al", "Al", "Al", "Al", "Al", "Al", "Al", "Al", "Al", "Al", "Al", "Al", "Al", "Al", "Al", "Al", "Al", "Al", "Al", "Al", "Al", "Al", "Al", "Al", "Al", "Al", "Al", "Al", "Al", "Al", "Al", "Al", "Al", "Al", "Al", "Al", "Al", "Al", "Al", "Al", "Al", "Al", "Al", "Al", "Al", "Al"], "cell": [[11.9796, 0.0, 0.0], [0.0, 11.9796, 0.0], [0.0, 0.0, 11.9796]], "positions": [[0.0, 0.0, 0.0], [0.0, 1.9966, 1.9966], [1.9966, 0.0, 1.9966], [1.9966, 1.9966, 0.0], [0.0, 0.0, 3.9932], [0.0, 1.9966, 5.9898], [1.9966, 0.0, 5.9898], [1.9966, 1.9966, 3.9932], [0.0, 0.0, 7.9864], [0.0, 1.9966, 9.983], [1.9966, 0.0, 9.983], [1.9966, 1.9966, 7.9864], [0.0, 3.9932, 0.0], [0.0, 5.9898, 1.9966], [1.9966, 3.9932, 1.9966], [1.9966, 5.9898, 0.0], [0.0, 3.9932, 3.9932], [0.0, 5.9898, 5.9898], [1.9966, 3.9932, 5.9898], [1.9966, 5.9898, 3.9932], [0.0, 3.9932, 7.9864], [0.0, 5.9898, 9.983], [1.9966, 3.9932, 9.983], [1.9966, 5.9898, 7.9864], [0.0, 7.9864, 0.0], [0.0, 9.983, 1.9966], [1.9966, 7.9864, 1.9966], [1.9966, 9.983, 0.0], [0.0, 7.9864, 3.9932], [0.0, 9.983, 5.9898], [1.9966, 7.9864, 5.9898], [1.9966, 9.983, 3.9932], [0.0, 7.9864, 7.9864], [0.0, 9.983, 9.983], [1.9966, 7.9864, 9.983], [1.9966, 9.983, 7.9864], [3.9932, 0.0, 0.0], [3.9932, 1.9966, 1.9966], [5.9898, 0.0, 1.9966], [5.9898, 1.9966, 0.0], [3.9932, 0.0, 3.9932], [3.9932, 1.9966, 5.9898], [5.9898, 0.0, 5.9898], [5.9898, 1.9966, 3.9932], [3.9932, 0.0, 7.9864], [3.9932, 1.9966, 9.983], [5.9898, 0.0, 9.983], [5.9898, 1.9966, 7.9864], [3.9932, 3.9932, 0.0], [3.9932, 5.9898, 1.9966], [5.9898, 3.9932, 1.9966], [5.9898, 5.9898, 0.0], [3.9932, 3.9932, 3.9932], [3.9932, 5.9898, 5.9898], [5.9898, 3.9932, 5.9898], [5.9898, 5.9898, 3.9932], [3.9932, 3.9932, 7.9864], [3.9932, 5.9898, 9.983], [5.9898, 3.9932, 9.983], [5.9898, 5.9898, 7.9864], [3.9932, 7.9864, 0.0], [3.9932, 9.983, 1.9966], [5.9898, 7.9864, 1.9966], [5.9898, 9.983, 0.0], [3.9932, 7.9864, 3.9932], [3.9932, 9.983, 5.9898], [5.9898, 7.9864, 5.9898], [5.9898, 9.983, 3.9932], [3.9932, 7.9864, 7.9864], [3.9932, 9.983, 9.983], [5.9898, 7.9864, 9.983], [5.9898, 9.983, 7.9864], [7.9864, 0.0, 0.0], [7.9864, 1.9966, 1.9966], [9.983, 0.0, 1.9966], [9.983, 1.9966, 0.0], [7.9864, 0.0, 3.9932], [7.9864, 1.9966, 5.9898], [9.983, 0.0, 5.9898], [9.983, 1.9966, 3.9932], [7.9864, 0.0, 7.9864], [7.9864, 1.9966, 9.983], [9.983, 0.0, 9.983], [9.983, 1.9966, 7.9864], [7.9864, 3.9932, 0.0], [7.9864, 5.9898, 1.9966], [9.983, 3.9932, 1.9966], [9.983, 5.9898, 0.0], [7.9864, 3.9932, 3.9932], [7.9864, 5.9898, 5.9898], [9.983, 3.9932, 5.9898], [9.983, 5.9898, 3.9932], [7.9864, 3.9932, 7.9864], [7.9864, 5.9898, 9.983], [9.983, 3.9932, 9.983], [9.983, 5.9898, 7.9864], [7.9864, 7.9864, 0.0], [7.9864, 9.983, 1.9966], [9.983, 7.9864, 1.9966], [9.983, 9.983, 0.0], [7.9864, 7.9864, 3.9932], [7.9864, 9.983, 5.9898], [9.983, 7.9864, 5.9898], [9.983, 9.983, 3.9932], [7.9864, 7.9864, 7.9864], [7.9864, 9.983, 9.983], [9.983, 7.9864, 9.983], [9.983, 9.983, 7.9864]]}, "relaxed_by_dft_angstrom": {"symbols": ["Al", "Al", "Al", "Al", "Al", "Al", "Al", "Al", "Al", "Al", "Al", "Al", "Al", "Al", "Al", "Al", "Al", "Al", "Al", "Al", "Al", "Al", "Al", "Al", "Al", "Al", "Al", "Al", "Al", "Al", "Al", "Al", "Al", "Al", "Al", "Al", "Al", "Al", "Al", "Al", "Al", "Al", "Al", "Al", "Al", "Al", "Al", "Al", "Al", "Al", "Al", "Al", "Al", "Al", "Al", "Al", "Al", "Al", "Al", "Al", "Al", "Al", "Al", "Al", "Al", "Al", "Al", "Al", "Al", "Al", "Al", "Al", "Al", "Al", "Al", "Al", "Al", "Al", "Al", "Al", "Al", "Al", "Al", "Al", "Al", "Al", "Al", "Al", "Al", "Al", "Al", "Al", "Al", "Al", "Al", "Al", "Al", "Al", "Al", "Al", "Al", "Al", "Al", "Al", "Al", "Al", "Al", "Al"], "cell": [[11.9796, 0.0, 0.0], [0.0, 11.9796, 0.0], [0.0, 0.0, 11.9796]], "positions": [[0.0, 0.0, -0.0], [0.0, 1.9966, 1.9966], [1.9966, 0.0, 1.9966], [1.9966, 1.9966, -0.0], [0.0, 0.0, 3.9932], [0.0, 1.9966, 5.9898], [1.9966, 0.0, 5.9898], [1.9966, 1.9966, 3.9932], [0.0, 0.0, 7.9864], [0.0, 1.9966, 9.983], [1.9966, 0.0, 9.983], [1.9966, 1.9966, 7.9864], [0.0, 3.9932, -0.0], [0.0, 5.9898, 1.9966], [1.9966, 3.9932, 1.9966], [1.9966, 5.9898, -0.0], [0.0, 3.9932, 3.9932], [0.0, 5.9898, 5.9898], [1.9966, 3.9932, 5.9898], [1.9966, 5.9898, 3.9932], [0.0, 3.9932, 7.9864], [0.0, 5.9898, 9.983], [1.9966, 3.9932, 9.983], [1.9966, 5.9898, 7.9864], [0.0, 7.9864, -0.0], [0.0, 9.983, 1.9966], [1.9966, 7.9864, 1.9966], [1.9966, 9.983, -0.0], [0.0, 7.9864, 3.9932], [0.0, 9.983, 5.9898], [1.9966, 7.9864, 5.9898], [1.9966, 9.983, 3.9932], [0.0, 7.9864, 7.9864], [0.0, 9.983, 9.983], [1.9966, 7.9864, 9.983], [1.9966, 9.983, 7.9864], [3.9932, 0.0, -0.0], [3.9932, 1.9966, 1.9966], [5.9898, 0.0, 1.9966], [5.9898, 1.9966, -0.0], [3.9932, 0.0, 3.9932], [3.9932, 1.9966, 5.9898], [5.9898, 0.0, 5.9898], [5.9898, 1.9966, 3.9932], [3.9932, 0.0, 7.9864], [3.9932, 1.9966, 9.983], [5.9898, 0.0, 9.983], [5.9898, 1.9966, 7.9864], [3.9932, 3.9932, -0.0], [3.9932, 5.9898, 1.9966], [5.9898, 3.9932, 1.9966], [5.9898, 5.9898, -0.0], [3.9932, 3.9932, 3.9932], [3.9932, 5.9898, 5.9898], [5.9898, 3.9932, 5.9898], [5.9898, 5.9898, 3.9932], [3.9932, 3.9932, 7.9864], [3.9932, 5.9898, 9.983], [5.9898, 3.9932, 9.983], [5.9898, 5.9898, 7.9864], [3.9932, 7.9864, -0.0], [3.9932, 9.983, 1.9966], [5.9898, 7.9864, 1.9966], [5.9898, 9.983, -0.0], [3.9932, 7.9864, 3.9932], [3.9932, 9.983, 5.9898], [5.9898, 7.9864, 5.9898], [5.9898, 9.983, 3.9932], [3.9932, 7.9864, 7.9864], [3.9932, 9.983, 9.983], [5.9898, 7.9864, 9.983], [5.9898, 9.983, 7.9864], [7.9864, 0.0, -0.0], [7.9864, 1.9966, 1.9966], [9.983, 0.0, 1.9966], [9.983, 1.9966, -0.0], [7.9864, 0.0, 3.9932], [7.9864, 1.9966, 5.9898], [9.983, 0.0, 5.9898], [9.983, 1.9966, 3.9932], [7.9864, 0.0, 7.9864], [7.9864, 1.9966, 9.983], [9.983, 0.0, 9.983], [9.983, 1.9966, 7.9864], [7.9864, 3.9932, -0.0], [7.9864, 5.9898, 1.9966], [9.983, 3.9932, 1.9966], [9.983, 5.9898, -0.0], [7.9864, 3.9932, 3.9932], [7.9864, 5.9898, 5.9898], [9.983, 3.9932, 5.9898], [9.983, 5.9898, 3.9932], [7.9864, 3.9932, 7.9864], [7.9864, 5.9898, 9.983], [9.983, 3.9932, 9.983], [9.983, 5.9898, 7.9864], [7.9864, 7.9864, -0.0], [7.9864, 9.983, 1.9966], [9.983, 7.9864, 1.9966], [9.983, 9.983, -0.0], [7.9864, 7.9864, 3.9932], [7.9864, 9.983, 5.9898], [9.983, 7.9864, 5.9898], [9.983, 9.983, 3.9932], [7.9864, 7.9864, 7.9864], [7.9864, 9.983, 9.983], [9.983, 7.9864, 9.983], [9.983, 9.983, 7.9864]]}}, {"cell": "grain with one K", "site": "in place of one Al, 12 neighbours at 2.96 Å and the next at 3.97", "energy_from_the_grain_eV": 0.0, "k_mesh": [8, 8, 8], "energy_eV": -59363.06134908435, "stress_GPa": [[-1.22, 0.0, -0.0], [0.0, -1.22, -0.0], [-0.0, -0.0, -1.22]], "total_site_moment_bohr_magnetons": 0.0, "start_made_by": "relaxation in the learned potential PET-OMat", "start_angstrom": {"symbols": ["K", "Al", "Al", "Al", "Al", "Al", "Al", "Al", "Al", "Al", "Al", "Al", "Al", "Al", "Al", "Al", "Al", "Al", "Al", "Al", "Al", "Al", "Al", "Al", "Al", "Al", "Al", "Al", "Al", "Al", "Al", "Al", "Al", "Al", "Al", "Al", "Al", "Al", "Al", "Al", "Al", "Al", "Al", "Al", "Al", "Al", "Al", "Al", "Al", "Al", "Al", "Al", "Al", "Al", "Al", "Al", "Al", "Al", "Al", "Al", "Al", "Al", "Al", "Al", "Al", "Al", "Al", "Al", "Al", "Al", "Al", "Al", "Al", "Al", "Al", "Al", "Al", "Al", "Al", "Al", "Al", "Al", "Al", "Al", "Al", "Al", "Al", "Al", "Al", "Al", "Al", "Al", "Al", "Al", "Al", "Al", "Al", "Al", "Al", "Al", "Al", "Al", "Al", "Al", "Al", "Al", "Al", "Al"], "cell": [[11.9796, 0.0, 0.0], [0.0, 11.9796, 0.0], [0.0, 0.0, 11.9796]], "positions": [[0.001141, 0.002503, 0.005775], [0.001141, 2.116806, 2.120078], [2.115445, 0.002503, 2.120078], [2.115445, 2.116806, 0.005775], [0.001141, 0.002503, 3.956268], [0.001141, 1.986493, 5.995575], [1.985131, 0.002503, 5.995575], [2.022959, 2.024321, 4.036052], [0.001141, 0.002503, 8.034882], [0.001141, 2.116806, 9.871072], [2.115445, 0.002503, 9.871072], [2.022959, 2.024321, 7.955098], [0.001141, 3.952996, 0.005775], [0.001141, 5.992303, 1.989764], [2.022959, 4.03278, 2.027593], [1.985131, 5.992303, 0.005775], [0.001141, 4.027267, 4.030539], [0.001141, 5.992303, 5.995575], [1.999549, 4.003662, 5.995575], [1.999549, 5.992303, 4.006934], [0.001141, 4.027267, 7.960611], [0.001141, 5.992303, 10.001386], [2.022959, 4.03278, 9.963558], [1.999549, 5.992303, 7.984216], [0.001141, 8.03161, 0.005775], [0.001141, 9.8678, 2.120078], [2.022959, 7.951826, 2.027593], [2.115445, 9.8678, 0.005775], [0.001141, 7.957339, 4.030539], [0.001141, 9.998114, 5.995575], [1.999549, 7.980944, 5.995575], [2.022959, 9.960286, 4.036052], [0.001141, 7.957339, 7.960611], [0.001141, 9.8678, 9.871072], [2.022959, 7.951826, 9.963558], [2.022959, 9.960286, 7.955098], [3.951634, 0.002503, 0.005775], [4.031419, 2.024321, 2.027593], [5.990941, 0.002503, 1.989764], [5.990941, 1.986493, 0.005775], [4.025905, 0.002503, 4.030539], [4.0023, 2.000911, 5.995575], [5.990941, 0.002503, 5.995575], [5.990941, 2.000911, 4.006934], [4.025905, 0.002503, 7.960611], [4.031419, 2.024321, 9.963558], [5.990941, 0.002503, 10.001386], [5.990941, 2.000911, 7.984216], [4.025905, 4.027267, 0.005775], [4.0023, 5.992303, 2.004183], [5.990941, 4.003662, 2.004183], [5.990941, 5.992303, 0.005775], [4.005739, 4.0071, 4.010372], [3.992939, 5.992303, 5.995575], [5.990941, 3.994301, 5.995575], [5.990941, 5.992303, 3.997573], [4.005739, 4.0071, 7.980778], [4.0023, 5.992303, 9.986967], [5.990941, 4.003662, 9.986967], [5.990941, 5.992303, 7.993577], [4.025905, 7.957339, 0.005775], [4.031419, 9.960286, 2.027593], [5.990941, 7.980944, 2.004183], [5.990941, 9.998114, 0.005775], [4.005739, 7.977506, 4.010372], [4.0023, 9.983695, 5.995575], [5.990941, 7.990306, 5.995575], [5.990941, 9.983695, 4.006934], [4.005739, 7.977506, 7.980778], [4.031419, 9.960286, 9.963558], [5.990941, 7.980944, 9.986967], [5.990941, 9.983695, 7.984216], [8.030249, 0.002503, 0.005775], [7.950464, 2.024321, 2.027593], [9.866438, 0.002503, 2.120078], [9.866438, 2.116806, 0.005775], [7.955978, 0.002503, 4.030539], [7.979583, 2.000911, 5.995575], [9.996752, 0.002503, 5.995575], [9.958924, 2.024321, 4.036052], [7.955978, 0.002503, 7.960611], [7.950464, 2.024321, 9.963558], [9.866438, 0.002503, 9.871072], [9.958924, 2.024321, 7.955098], [7.955978, 4.027267, 0.005775], [7.979583, 5.992303, 2.004183], [9.958924, 4.03278, 2.027593], [9.996752, 5.992303, 0.005775], [7.976144, 4.0071, 4.010372], [7.988944, 5.992303, 5.995575], [9.982334, 4.003662, 5.995575], [9.982334, 5.992303, 4.006934], [7.976144, 4.0071, 7.980778], [7.979583, 5.992303, 9.986967], [9.958924, 4.03278, 9.963558], [9.982334, 5.992303, 7.984216], [7.955978, 7.957339, 0.005775], [7.950464, 9.960286, 2.027593], [9.958924, 7.951826, 2.027593], [9.866438, 9.8678, 0.005775], [7.976144, 7.977506, 4.010372], [7.979583, 9.983695, 5.995575], [9.982334, 7.980944, 5.995575], [9.958924, 9.960286, 4.036052], [7.976144, 7.977506, 7.980778], [7.950464, 9.960286, 9.963558], [9.958924, 7.951826, 9.963558], [9.958924, 9.960286, 7.955098]]}, "relaxed_by_dft_angstrom": {"symbols": ["K", "Al", "Al", "Al", "Al", "Al", "Al", "Al", "Al", "Al", "Al", "Al", "Al", "Al", "Al", "Al", "Al", "Al", "Al", "Al", "Al", "Al", "Al", "Al", "Al", "Al", "Al", "Al", "Al", "Al", "Al", "Al", "Al", "Al", "Al", "Al", "Al", "Al", "Al", "Al", "Al", "Al", "Al", "Al", "Al", "Al", "Al", "Al", "Al", "Al", "Al", "Al", "Al", "Al", "Al", "Al", "Al", "Al", "Al", "Al", "Al", "Al", "Al", "Al", "Al", "Al", "Al", "Al", "Al", "Al", "Al", "Al", "Al", "Al", "Al", "Al", "Al", "Al", "Al", "Al", "Al", "Al", "Al", "Al", "Al", "Al", "Al", "Al", "Al", "Al", "Al", "Al", "Al", "Al", "Al", "Al", "Al", "Al", "Al", "Al", "Al", "Al", "Al", "Al", "Al", "Al", "Al", "Al"], "cell": [[11.9796, 0.0, 0.0], [0.0, 11.9796, 0.0], [0.0, 0.0, 11.9796]], "positions": [[0.001141, 0.002503, 0.005775], [0.001141, 2.094432, 2.097704], [2.09307, 0.002503, 2.097704], [2.09307, 2.094432, 0.005775], [0.001141, 0.002503, 3.977161], [0.001141, 1.996666, 5.995575], [1.995304, 0.002503, 5.995575], [2.017131, 2.018493, 4.028121], [0.001141, 0.002503, 8.013989], [0.001141, 2.094432, 9.893446], [2.09307, 0.002503, 9.893446], [2.017131, 2.018493, 7.963029], [0.001141, 3.973889, 0.005775], [0.001141, 5.992303, 1.999938], [2.017131, 4.024849, 2.021765], [1.995304, 5.992303, 0.005775], [0.001141, 4.016908, 4.02018], [0.001141, 5.992303, 5.995575], [1.998639, 4.002519, 5.995575], [1.998639, 5.992303, 4.005791], [0.001141, 4.016908, 7.97097], [0.001141, 5.992303, 9.991212], [2.017131, 4.024849, 9.969385], [1.998639, 5.992303, 7.985359], [0.001141, 8.010717, 0.005775], [0.001141, 9.890174, 2.097704], [2.017131, 7.959757, 2.021765], [2.09307, 9.890174, 0.005775], [0.001141, 7.967698, 4.02018], [0.001141, 9.98794, 5.995575], [1.998639, 7.982087, 5.995575], [2.017131, 9.966113, 4.028121], [0.001141, 7.967698, 7.97097], [0.001141, 9.890174, 9.893446], [2.017131, 7.959757, 9.969385], [2.017131, 9.966113, 7.963029], [3.972528, 0.002503, 0.005775], [4.023487, 2.018493, 2.021765], [5.990941, 0.002503, 1.999938], [5.990941, 1.996666, 0.005775], [4.015546, 0.002503, 4.02018], [4.001158, 2.000001, 5.995575], [5.990941, 0.002503, 5.995575], [5.990941, 2.000001, 4.005791], [4.015546, 0.002503, 7.97097], [4.023487, 2.018493, 9.969385], [5.990941, 0.002503, 9.991212], [5.990941, 2.000001, 7.985359], [4.015546, 4.016908, 0.005775], [4.001158, 5.992303, 2.003273], [5.990941, 4.002519, 2.003273], [5.990941, 5.992303, 0.005775], [4.004204, 4.005566, 4.008838], [3.993764, 5.992303, 5.995575], [5.990941, 3.995126, 5.995575], [5.990941, 5.992303, 3.998398], [4.004204, 4.005566, 7.982312], [4.001158, 5.992303, 9.987878], [5.990941, 4.002519, 9.987878], [5.990941, 5.992303, 7.992752], [4.015546, 7.967698, 0.005775], [4.023487, 9.966113, 2.021765], [5.990941, 7.982087, 2.003273], [5.990941, 9.98794, 0.005775], [4.004204, 7.97904, 4.008838], [4.001158, 9.984606, 5.995575], [5.990941, 7.98948, 5.995575], [5.990941, 9.984606, 4.005791], [4.004204, 7.97904, 7.982312], [4.023487, 9.966113, 9.969385], [5.990941, 7.982087, 9.987878], [5.990941, 9.984606, 7.985359], [8.009355, 0.002503, 0.005775], [7.958395, 2.018493, 2.021765], [9.888812, 0.002503, 2.097704], [9.888812, 2.094432, 0.005775], [7.966337, 0.002503, 4.02018], [7.980725, 2.000001, 5.995575], [9.986578, 0.002503, 5.995575], [9.964751, 2.018493, 4.028121], [7.966337, 0.002503, 7.97097], [7.958395, 2.018493, 9.969385], [9.888812, 0.002503, 9.893446], [9.964751, 2.018493, 7.963029], [7.966337, 4.016908, 0.005775], [7.980725, 5.992303, 2.003273], [9.964751, 4.024849, 2.021765], [9.986578, 5.992303, 0.005775], [7.977678, 4.005566, 4.008838], [7.988118, 5.992303, 5.995575], [9.983244, 4.002519, 5.995575], [9.983244, 5.992303, 4.005791], [7.977678, 4.005566, 7.982312], [7.980725, 5.992303, 9.987878], [9.964751, 4.024849, 9.969385], [9.983244, 5.992303, 7.985359], [7.966337, 7.967698, 0.005775], [7.958395, 9.966113, 2.021765], [9.964751, 7.959757, 2.021765], [9.888812, 9.890174, 0.005775], [7.977678, 7.97904, 4.008838], [7.980725, 9.984606, 5.995575], [9.983244, 7.982087, 5.995575], [9.964751, 9.966113, 4.028121], [7.977678, 7.97904, 7.982312], [7.958395, 9.966113, 9.969385], [9.964751, 7.959757, 9.969385], [9.964751, 9.966113, 7.963029]]}}, {"cell": "clean Σ5(210) tilt boundary", "dft_version": "0.2.0", "k_mesh": [6, 6, 3], "energy_eV": -47550.19484533505, "stress_GPa": [[1.1474, -0.0081, -0.0305], [-0.0081, 1.0438, -0.0202], [-0.0305, -0.0202, -0.1638]], "total_site_moment_bohr_magnetons": 0.0, "start_made_by": "relaxation in the learned potential PET-OMat", "start_angstrom": {"symbols": ["Al", "Al", "Al", "Al", "Al", "Al", "Al", "Al", "Al", "Al", "Al", "Al", "Al", "Al", "Al", "Al", "Al", "Al", "Al", "Al", "Al", "Al", "Al", "Al", "Al", "Al", "Al", "Al", "Al", "Al", "Al", "Al", "Al", "Al", "Al", "Al", "Al", "Al", "Al", "Al", "Al", "Al", "Al", "Al", "Al", "Al", "Al", "Al", "Al", "Al", "Al", "Al", "Al", "Al", "Al", "Al", "Al", "Al", "Al", "Al", "Al", "Al", "Al", "Al", "Al", "Al", "Al", "Al", "Al", "Al", "Al", "Al", "Al", "Al", "Al", "Al", "Al", "Al", "Al", "Al", "Al", "Al", "Al", "Al", "Al", "Al", "Al", "Al"], "cell": [[7.9864, 0.0, 0.0], [0.0, 8.929067, 0.0], [1.963323, -0.967316, 20.647925]], "positions": [[3.969121, 7.983656, 16.327994], [3.970422, 5.319845, 17.03033], [1.972177, 7.093885, 17.963649], [1.97211, 4.444408, 18.904418], [3.968736, 6.201106, 19.753597], [9.958331, -0.945847, 20.659217], [2.005004, 1.803582, 0.916911], [4.00163, 3.560279, 1.76609], [4.001562, 0.910802, 2.706859], [2.003317, 2.684842, 3.640178], [2.004619, 0.021032, 4.342514], [1.979569, 6.159783, 15.052795], [3.98274, 8.010216, 13.777139], [1.985715, 0.882248, 13.066823], [1.986866, 7.1207, 12.142896], [3.984285, 0.014464, 11.191094], [7.97837, 6.23461, 10.335254], [1.989455, 7.990224, 9.479414], [3.986874, 0.883988, 8.527612], [3.988024, 7.122439, 7.603685], [1.990999, -0.005528, 6.893369], [3.99417, 1.844905, 5.617713], [5.965721, 3.519122, 16.327994], [5.967022, 0.855312, 17.03033], [3.968777, 2.629352, 17.963649], [3.96871, -0.020125, 18.904418], [5.965336, 1.736572, 19.753597], [3.968531, 3.518686, 20.659217], [4.001604, 6.268115, 0.916911], [5.99823, 8.024813, 1.76609], [5.998162, 5.375336, 2.706859], [3.999917, 7.149376, 3.640178], [4.001219, 4.485565, 4.342514], [3.976169, 1.695249, 15.052795], [5.97934, 3.545683, 13.777139], [3.982315, 5.346782, 13.066823], [3.983466, 2.656167, 12.142896], [5.980885, 4.478997, 11.191094], [1.98857, 1.770077, 10.335254], [3.986055, 3.52569, 9.479414], [5.983474, 5.348521, 8.527612], [5.984624, 2.657906, 7.603685], [3.987599, 4.459005, 6.893369], [5.99077, 6.309438, 5.617713], [7.962321, 7.983656, 16.327994], [7.963622, 5.319845, 17.03033], [5.965377, 7.093885, 17.963649], [5.96531, 4.444408, 18.904418], [7.961936, 6.201106, 19.753597], [5.965131, -0.945847, 20.659217], [5.998204, 1.803582, 0.916911], [7.99483, 3.560279, 1.76609], [7.994762, 0.910802, 2.706859], [5.996517, 2.684842, 3.640178], [5.997819, 0.021032, 4.342514], [5.972769, 6.159783, 15.052795], [7.97594, 8.010216, 13.777139], [5.978915, 0.882248, 13.066823], [5.980066, 7.1207, 12.142896], [7.977485, 0.014464, 11.191094], [3.98517, 6.23461, 10.335254], [5.982655, 7.990224, 9.479414], [7.980074, 0.883988, 8.527612], [7.981224, 7.122439, 7.603685], [5.984199, -0.005528, 6.893369], [7.98737, 1.844905, 5.617713], [1.972521, 3.519122, 16.327994], [1.973822, 0.855312, 17.03033], [7.961977, 2.629352, 17.963649], [7.96191, -0.020125, 18.904418], [1.972136, 1.736572, 19.753597], [7.961731, 3.518686, 20.659217], [7.994804, 6.268115, 0.916911], [2.00503, 8.024813, 1.76609], [2.004962, 5.375336, 2.706859], [7.993117, 7.149376, 3.640178], [7.994419, 4.485565, 4.342514], [7.969369, 1.695249, 15.052795], [1.98614, 3.545683, 13.777139], [7.975515, 5.346782, 13.066823], [7.976666, 2.656167, 12.142896], [1.987685, 4.478997, 11.191094], [5.98177, 1.770077, 10.335254], [7.979255, 3.52569, 9.479414], [1.990274, 5.348521, 8.527612], [1.991424, 2.657906, 7.603685], [7.980799, 4.459005, 6.893369], [1.99757, 6.309438, 5.617713]]}, "relaxed_by_dft_angstrom": {"symbols": ["Al", "Al", "Al", "Al", "Al", "Al", "Al", "Al", "Al", "Al", "Al", "Al", "Al", "Al", "Al", "Al", "Al", "Al", "Al", "Al", "Al", "Al", "Al", "Al", "Al", "Al", "Al", "Al", "Al", "Al", "Al", "Al", "Al", "Al", "Al", "Al", "Al", "Al", "Al", "Al", "Al", "Al", "Al", "Al", "Al", "Al", "Al", "Al", "Al", "Al", "Al", "Al", "Al", "Al", "Al", "Al", "Al", "Al", "Al", "Al", "Al", "Al", "Al", "Al", "Al", "Al", "Al", "Al", "Al", "Al", "Al", "Al", "Al", "Al", "Al", "Al", "Al", "Al", "Al", "Al", "Al", "Al", "Al", "Al", "Al", "Al", "Al", "Al"], "cell": [[7.9864, 0.0, 0.0], [0.0, 8.929067, 0.0], [1.963323, -0.967316, 20.647925]], "positions": [[3.97259, 7.97898, 16.325213], [3.972203, 5.308927, 17.015453], [1.974022, 7.07277, 17.953382], [1.972997, 4.421212, 18.898987], [3.969067, 6.188509, 19.753048], [9.958331, -0.945848, 20.659217], [2.004673, 1.816178, 0.91746], [4.000743, 3.583476, 1.771521], [3.999718, 0.931918, 2.717126], [2.001537, 2.695761, 3.655055], [2.00115, 0.025707, 4.345295], [1.978063, 6.17674, 15.056726], [3.980667, 8.007582, 13.782592], [1.9841, 0.87279, 13.089037], [1.985766, 7.104908, 12.143829], [3.983712, 0.001213, 11.19996], [7.97837, 6.234611, 10.335254], [1.990027, 8.003474, 9.470548], [3.987973, 0.89978, 8.526679], [3.98964, 7.131898, 7.581471], [1.993072, -0.002894, 6.887916], [3.995676, 1.827947, 5.613782], [5.96919, 3.514447, 16.325213], [5.968803, 0.844393, 17.015453], [3.970622, 2.608236, 17.953382], [3.969597, -0.043322, 18.898987], [5.965667, 1.723976, 19.753048], [3.968531, 3.518686, 20.659217], [4.001273, 6.280712, 0.91746], [5.997343, 8.04801, 1.771521], [5.996318, 5.396451, 2.717126], [3.998137, 7.160294, 3.655055], [3.99775, 4.490241, 4.345295], [3.974663, 1.712207, 15.056726], [5.977267, 3.543048, 13.782592], [3.9807, 5.337323, 13.089037], [3.982366, 2.640374, 12.143829], [5.980312, 4.465747, 11.19996], [1.98857, 1.770077, 10.335254], [3.986627, 3.538941, 9.470548], [5.984573, 5.364313, 8.526679], [5.98624, 2.667364, 7.581471], [3.989672, 4.461639, 6.887916], [5.992276, 6.292481, 5.613782], [7.96579, 7.97898, 16.325213], [7.965403, 5.308927, 17.015453], [5.967222, 7.07277, 17.953382], [5.966197, 4.421212, 18.898987], [7.962267, 6.188509, 19.753048], [5.965131, -0.945848, 20.659217], [5.997873, 1.816178, 0.91746], [7.993943, 3.583476, 1.771521], [7.992918, 0.931918, 2.717126], [5.994737, 2.695761, 3.655055], [5.99435, 0.025707, 4.345295], [5.971263, 6.17674, 15.056726], [7.973867, 8.007582, 13.782592], [5.9773, 0.87279, 13.089037], [5.978966, 7.104908, 12.143829], [7.976912, 0.001213, 11.19996], [3.98517, 6.234611, 10.335254], [5.983227, 8.003474, 9.470548], [7.981173, 0.89978, 8.526679], [7.98284, 7.131898, 7.581471], [5.986272, -0.002894, 6.887916], [7.988876, 1.827947, 5.613782], [1.97599, 3.514447, 16.325213], [1.975603, 0.844393, 17.015453], [7.963822, 2.608236, 17.953382], [7.962797, -0.043322, 18.898987], [1.972467, 1.723976, 19.753048], [7.961731, 3.518686, 20.659217], [7.994473, 6.280712, 0.91746], [2.004143, 8.04801, 1.771521], [2.003118, 5.396451, 2.717126], [7.991337, 7.160294, 3.655055], [7.99095, 4.490241, 4.345295], [7.967863, 1.712207, 15.056726], [1.984067, 3.543048, 13.782592], [7.9739, 5.337323, 13.089037], [7.975566, 2.640374, 12.143829], [1.987112, 4.465747, 11.19996], [5.98177, 1.770077, 10.335254], [7.979827, 3.538941, 9.470548], [1.991373, 5.364313, 8.526679], [1.99304, 2.667364, 7.581471], [7.982872, 4.461639, 6.887916], [1.999076, 6.292481, 5.613782]]}}, {"cell": "Σ5(210) tilt boundary with one K", "site": "in place of one Al, 1.3 Å from site 1, with like sites only 2.54 Å apart, 20 neighbours at 3.06–4.21 Å and the next at 4.74", "energy_from_the_grain_eV": -2.531, "k_mesh": [6, 6, 3], "energy_eV": -48551.46046141694, "stress_GPa": [[-0.1111, 0.0027, -0.008], [0.0027, -0.619, -0.0704], [-0.008, -0.0704, -1.7453]], "total_site_moment_bohr_magnetons": 0.0, "start_made_by": "relaxation in the learned potential PET-OMat", "start_angstrom": {"symbols": ["Al", "Al", "Al", "Al", "Al", "Al", "Al", "Al", "Al", "Al", "Al", "Al", "Al", "Al", "Al", "Al", "Al", "Al", "Al", "Al", "Al", "Al", "Al", "Al", "Al", "Al", "Al", "Al", "Al", "Al", "Al", "Al", "Al", "Al", "Al", "Al", "Al", "Al", "Al", "Al", "Al", "Al", "Al", "Al", "Al", "Al", "Al", "Al", "Al", "Al", "Al", "Al", "Al", "Al", "K", "Al", "Al", "Al", "Al", "Al", "Al", "Al", "Al", "Al", "Al", "Al", "Al", "Al", "Al", "Al", "Al", "Al", "Al", "Al", "Al", "Al", "Al", "Al", "Al", "Al", "Al", "Al", "Al", "Al", "Al", "Al", "Al", "Al"], "cell": [[7.9864, 0.0, 0.0], [0.0, 8.929067, 0.0], [1.963323, -0.967316, 20.647925]], "positions": [[3.969266, 7.934523, 16.332355], [3.970883, 5.263939, 16.991017], [1.970975, 7.024941, 17.943574], [1.972052, 4.385257, 18.872677], [3.969837, 6.144309, 19.712023], [9.957882, -0.999846, 20.633313], [2.005694, 1.757625, 0.862373], [4.000125, 3.558222, 1.671007], [3.992977, 0.848755, 2.718069], [2.001521, 2.71422, 3.42768], [1.99876, -0.078149, 4.335319], [1.973703, 6.142204, 15.083426], [3.985299, 7.969464, 13.802379], [1.985794, 0.832934, 13.124354], [1.989241, 7.064786, 12.197182], [3.981586, -0.047631, 11.237525], [7.959613, 6.203357, 10.392954], [1.99257, 7.975567, 9.54545], [3.981642, 0.823259, 8.551247], [4.004911, 7.076877, 7.635873], [1.993875, -0.085207, 6.914436], [3.433491, 2.040586, 5.614496], [5.966675, 3.47965, 16.33221], [5.970641, 0.796991, 16.979936], [3.97096, 2.559233, 17.924203], [3.972004, -0.090446, 18.880182], [5.96122, 1.67598, 19.693359], [3.969301, 3.486591, 20.595944], [4.024063, 6.246048, 0.874671], [5.99583, 8.041383, 1.876551], [5.9931, 5.337324, 2.687084], [4.012628, 7.094677, 3.615555], [3.886229, 4.483398, 4.295952], [3.963793, 1.683512, 15.07501], [5.97965, 3.521432, 13.812521], [3.984704, 5.307748, 13.141561], [3.977122, 2.598159, 12.2139], [5.98175, 4.442862, 11.270381], [1.989787, 1.724152, 10.406701], [3.98156, 3.51981, 9.581896], [5.985981, 5.305819, 8.569376], [5.990518, 3.366093, 5.616292], [3.875475, 4.468263, 6.950784], [5.989946, 5.972882, 5.629819], [7.966063, 7.921798, 16.312711], [7.964654, 5.264647, 17.007334], [5.969347, 7.025749, 17.9381], [5.968421, 4.386685, 18.872404], [7.961731, 6.159489, 19.754228], [5.966076, -1.000405, 20.633957], [5.99886, 1.722551, 0.757559], [7.995595, 3.559747, 1.670251], [7.999149, 0.8482, 2.715507], [5.997677, 2.585931, 3.270087], [5.987497, 0.11004, 5.636243], [5.972706, 6.152549, 15.069217], [7.970551, 7.970998, 13.789144], [5.975578, 0.82761, 13.191417], [5.978456, 7.090695, 12.143761], [7.981953, -0.047902, 11.231188], [4.007766, 6.203665, 10.394504], [5.985169, 8.00356, 9.380602], [7.988324, 0.823922, 8.546918], [7.970168, 7.076113, 7.634534], [5.984816, 2.55148, 8.010909], [8.547289, 2.042846, 5.603757], [1.973913, 3.474493, 16.333245], [1.972058, 0.794698, 16.990795], [7.961906, 2.562597, 17.922952], [7.962088, -0.100462, 18.834328], [1.978296, 1.676193, 19.695465], [7.96145, 3.482137, 20.595215], [7.970255, 6.247035, 0.874166], [2.003737, 8.01392, 1.709365], [2.00028, 5.413582, 2.600192], [7.973562, 7.096695, 3.61587], [8.091562, 4.485502, 4.294473], [7.97552, 1.678572, 15.071679], [1.983882, 3.516043, 13.812395], [7.97225, 5.308607, 13.13515], [7.983009, 2.59611, 12.212503], [1.989368, 4.446973, 11.27431], [5.982457, 1.684181, 10.529376], [7.986431, 3.519572, 9.580869], [1.993408, 5.392504, 8.657649], [1.992348, 2.685986, 7.810728], [8.101119, 4.467331, 6.949518], [1.998916, 6.281558, 5.620171]]}, "relaxed_by_dft_angstrom": {"symbols": ["Al", "Al", "Al", "Al", "Al", "Al", "Al", "Al", "Al", "Al", "Al", "Al", "Al", "Al", "Al", "Al", "Al", "Al", "Al", "Al", "Al", "Al", "Al", "Al", "Al", "Al", "Al", "Al", "Al", "Al", "Al", "Al", "Al", "Al", "Al", "Al", "Al", "Al", "Al", "Al", "Al", "Al", "Al", "Al", "Al", "Al", "Al", "Al", "Al", "Al", "Al", "Al", "Al", "Al", "K", "Al", "Al", "Al", "Al", "Al", "Al", "Al", "Al", "Al", "Al", "Al", "Al", "Al", "Al", "Al", "Al", "Al", "Al", "Al", "Al", "Al", "Al", "Al", "Al", "Al", "Al", "Al", "Al", "Al", "Al", "Al", "Al", "Al"], "cell": [[7.9864, 0.0, 0.0], [0.0, 8.929067, 0.0], [1.963323, -0.967316, 20.647925]], "positions": [[3.970369, 7.926713, 16.328064], [3.969852, 5.258106, 16.993133], [1.974853, 7.023688, 17.938844], [1.971563, 4.39204, 18.876734], [3.969515, 6.15158, 19.718234], [9.952319, -0.998733, 20.629639], [2.004883, 1.757191, 0.841086], [3.999444, 3.549687, 1.668097], [4.000621, 0.845467, 2.691894], [2.002851, 2.696981, 3.398472], [2.005788, -0.054086, 4.329892], [1.976706, 6.131575, 15.078206], [3.977396, 7.960459, 13.801711], [1.987452, 0.834664, 13.126203], [1.989307, 7.069341, 12.183048], [3.989194, -0.044654, 11.24089], [7.955698, 6.20419, 10.38958], [1.988816, 7.978139, 9.535938], [3.984862, 0.820529, 8.568418], [4.001029, 7.076824, 7.640268], [1.987068, -0.067637, 6.914894], [3.417867, 2.072722, 5.620575], [5.970057, 3.475154, 16.334219], [5.968615, 0.793316, 16.973183], [3.97132, 2.563868, 17.92406], [3.970841, -0.089408, 18.874984], [5.960572, 1.681106, 19.68264], [3.969553, 3.487887, 20.600956], [4.026422, 6.242686, 0.879126], [5.996911, 8.034901, 1.867592], [5.995968, 5.333806, 2.682262], [4.012903, 7.092538, 3.613926], [3.889201, 4.47775, 4.294317], [3.969413, 1.678472, 15.071045], [5.9819, 3.517703, 13.813099], [3.984071, 5.307666, 13.127594], [3.977312, 2.597287, 12.229487], [5.980368, 4.441716, 11.267425], [1.989282, 1.723538, 10.428919], [3.982224, 3.513523, 9.592582], [5.983263, 5.307679, 8.567188], [5.989536, 3.361998, 5.636721], [3.879713, 4.463127, 6.957492], [5.989479, 5.989555, 5.62299], [7.965639, 7.91615, 16.312749], [7.966559, 5.261726, 17.008209], [5.965608, 7.02349, 17.934551], [5.967046, 4.39296, 18.875654], [7.961065, 6.163155, 19.743272], [5.970882, -0.99923, 20.629247], [5.998482, 1.729508, 0.75847], [7.995692, 3.55118, 1.668326], [7.993141, 0.845919, 2.69419], [5.998069, 2.597457, 3.255293], [5.989128, 0.125303, 5.626128], [5.975106, 6.14271, 15.07286], [7.982263, 7.964308, 13.791646], [5.97695, 0.826366, 13.187071], [5.979591, 7.092766, 12.156699], [7.973892, -0.043167, 11.2364], [4.008649, 6.202998, 10.388048], [5.983198, 7.997859, 9.400294], [7.978599, 0.820893, 8.567184], [7.96661, 7.074612, 7.638476], [5.981259, 2.567172, 8.010806], [8.561635, 2.073385, 5.609806], [1.972226, 3.466604, 16.335482], [1.974665, 0.79018, 16.98583], [7.963049, 2.564664, 17.925288], [7.962099, -0.09459, 18.83587], [1.978033, 1.680515, 19.685184], [7.961008, 3.479261, 20.597762], [7.968344, 6.242956, 0.878033], [2.003727, 8.012535, 1.720318], [2.002098, 5.406319, 2.604848], [7.977875, 7.094812, 3.61397], [8.099382, 4.4801, 4.295817], [7.975884, 1.672614, 15.072328], [1.984649, 3.512939, 13.816022], [7.974456, 5.309351, 13.125093], [7.983424, 2.597058, 12.227273], [1.988772, 4.450453, 11.269503], [5.980892, 1.692764, 10.528613], [7.982919, 3.51229, 9.593315], [1.990133, 5.384893, 8.646204], [1.989526, 2.66735, 7.850241], [8.092726, 4.460983, 6.957172], [1.99897, 6.283123, 5.622195]]}}, {"cell": "Σ5(210) tilt boundary with one K", "site": "in place of one Al, 0.1 Å from site 2, 12 neighbours at 3.10–3.17 Å and the next at 3.94", "energy_from_the_grain_eV": -2.032, "k_mesh": [6, 6, 3], "energy_eV": -48550.94017133561, "stress_GPa": [[0.1021, 0.0, -0.0354], [0.0, -0.2336, -0.0513], [-0.0354, -0.0513, -1.8854]], "total_site_moment_bohr_magnetons": 0.0, "start_made_by": "relaxation in the learned potential PET-OMat", "start_angstrom": {"symbols": ["Al", "Al", "Al", "Al", "Al", "Al", "Al", "Al", "Al", "Al", "Al", "Al", "Al", "Al", "Al", "Al", "Al", "Al", "Al", "Al", "Al", "Al", "Al", "Al", "Al", "Al", "Al", "Al", "Al", "Al", "Al", "Al", "Al", "Al", "Al", "Al", "Al", "Al", "Al", "Al", "Al", "Al", "Al", "K", "Al", "Al", "Al", "Al", "Al", "Al", "Al", "Al", "Al", "Al", "Al", "Al", "Al", "Al", "Al", "Al", "Al", "Al", "Al", "Al", "Al", "Al", "Al", "Al", "Al", "Al", "Al", "Al", "Al", "Al", "Al", "Al", "Al", "Al", "Al", "Al", "Al", "Al", "Al", "Al", "Al", "Al", "Al", "Al"], "cell": [[7.9864, 0.0, 0.0], [0.0, 8.929067, 0.0], [1.963323, -0.967316, 20.647925]], "positions": [[3.968939, 7.977647, 16.330937], [3.970486, 5.30144, 16.982726], [1.971336, 7.069266, 17.924222], [1.967656, 4.418926, 18.858394], [3.966921, 6.193584, 19.697936], [9.942381, -0.941754, 20.607015], [2.002724, 1.804833, 0.853081], [4.005465, 3.558088, 1.711852], [4.002694, 0.941346, 2.669183], [1.99945, 2.603738, 3.555295], [1.997362, 0.00687, 4.340471], [1.976128, 6.185826, 15.078486], [3.987939, 8.019112, 13.813737], [1.986945, 0.871191, 13.151456], [1.989387, 7.11334, 12.214075], [4.006007, 0.010415, 11.260793], [7.974134, 6.241122, 10.462678], [1.994411, 8.041357, 9.578286], [3.998254, 0.922892, 8.5902], [3.89748, 7.138888, 7.792731], [1.995713, -0.000923, 6.913755], [3.928148, 1.845435, 5.62277], [5.97062, 3.514533, 16.325237], [5.967088, 0.840585, 16.989254], [3.969451, 2.596561, 17.914112], [3.968079, -0.042493, 18.864057], [5.967478, 1.718448, 19.708473], [3.966521, 3.497179, 20.562423], [4.011198, 6.284115, 0.808294], [5.994922, 8.055126, 1.765333], [5.99268, 5.368059, 2.609573], [3.901899, 7.152486, 3.456967], [3.77388, 4.447192, 4.29726], [3.973566, 1.722594, 15.076467], [5.980265, 3.546128, 13.808388], [3.984913, 5.338542, 13.158255], [3.988574, 2.638196, 12.197774], [5.983748, 4.460277, 11.267195], [1.99302, 1.762966, 10.421621], [3.995386, 3.525672, 9.542904], [5.98802, 5.349015, 8.643041], [5.987807, 2.791715, 7.540903], [3.778926, 4.431877, 6.949397], [5.991942, 6.174484, 5.624285], [7.961745, 7.982523, 16.333181], [7.962053, 5.307989, 16.990257], [5.964267, 7.069383, 17.924471], [5.968136, 4.418212, 18.856022], [7.960134, 6.197071, 19.705639], [5.976763, -0.941802, 20.605874], [5.99592, 1.810733, 0.894757], [7.985385, 3.558228, 1.711944], [7.982941, 0.942123, 2.671061], [5.990337, 2.806482, 3.705658], [5.989494, 0.178737, 4.331568], [5.971132, 6.192467, 15.072246], [7.973331, 8.017885, 13.8149], [5.980418, 0.878787, 13.142459], [5.982771, 7.117494, 12.196904], [7.963335, 0.009702, 11.260859], [3.996615, 6.242052, 10.462382], [5.987547, 8.018243, 9.486346], [7.979123, 0.92539, 8.590574], [8.08002, 7.139657, 7.794235], [5.990905, 0.166193, 6.919046], [8.056137, 1.845336, 5.620494], [1.967658, 3.513389, 16.333084], [1.971959, 0.839807, 16.990709], [7.960383, 2.600043, 17.929761], [7.961585, -0.03781, 18.872087], [1.967363, 1.71844, 19.708906], [7.959456, 3.504405, 20.60221], [7.979922, 6.284126, 0.808528], [2.001461, 8.077589, 1.680209], [1.999724, 5.361911, 2.49125], [8.080854, 7.152647, 3.457376], [8.2039, 4.447445, 4.296781], [7.966501, 1.722278, 15.077536], [1.987121, 3.537967, 13.818204], [7.974406, 5.337898, 13.157957], [7.976759, 2.637013, 12.197816], [1.990974, 4.454943, 11.303772], [5.985844, 1.774501, 10.375129], [7.979412, 3.525739, 9.544449], [1.995183, 5.344697, 8.75511], [1.997379, 2.593942, 7.697292], [8.198934, 4.429319, 6.950849], [1.995258, 6.376204, 5.626228]]}, "relaxed_by_dft_angstrom": {"symbols": ["Al", "Al", "Al", "Al", "Al", "Al", "Al", "Al", "Al", "Al", "Al", "Al", "Al", "Al", "Al", "Al", "Al", "Al", "Al", "Al", "Al", "Al", "Al", "Al", "Al", "Al", "Al", "Al", "Al", "Al", "Al", "Al", "Al", "Al", "Al", "Al", "Al", "Al", "Al", "Al", "Al", "Al", "Al", "K", "Al", "Al", "Al", "Al", "Al", "Al", "Al", "Al", "Al", "Al", "Al", "Al", "Al", "Al", "Al", "Al", "Al", "Al", "Al", "Al", "Al", "Al", "Al", "Al", "Al", "Al", "Al", "Al", "Al", "Al", "Al", "Al", "Al", "Al", "Al", "Al", "Al", "Al", "Al", "Al", "Al", "Al", "Al", "Al"], "cell": [[7.9864, 0.0, 0.0], [0.0, 8.929067, 0.0], [1.963323, -0.967316, 20.647925]], "positions": [[3.970611, 7.967841, 16.333486], [3.970609, 5.294145, 16.986493], [1.971631, 7.065371, 17.928381], [1.970615, 4.418064, 18.859885], [3.967403, 6.19444, 19.705318], [9.941335, -0.941431, 20.610983], [2.002112, 1.812997, 0.856878], [4.001208, 3.56612, 1.710349], [4.001744, 0.942076, 2.664046], [1.999923, 2.631192, 3.553558], [2.000595, 0.021178, 4.335069], [1.979307, 6.167999, 15.079085], [3.988943, 8.017871, 13.812382], [1.987663, 0.874837, 13.132379], [1.989011, 7.117754, 12.209575], [4.005213, 0.01817, 11.253989], [7.971349, 6.245806, 10.457386], [1.991422, 8.04145, 9.577231], [3.991629, 0.916086, 8.59044], [3.898202, 7.134114, 7.806412], [1.992485, -0.002558, 6.910341], [3.937905, 1.874996, 5.623363], [5.966789, 3.495169, 16.329513], [5.968341, 0.829711, 16.997405], [3.969364, 2.591708, 17.925681], [3.967892, -0.044173, 18.875023], [5.967846, 1.722001, 19.709286], [3.967397, 3.503608, 20.579944], [4.009765, 6.283957, 0.816927], [5.995217, 8.04764, 1.762853], [5.994128, 5.364562, 2.602952], [3.908673, 7.1588, 3.447757], [3.810816, 4.450532, 4.293856], [3.977616, 1.708263, 15.07778], [5.982574, 3.537935, 13.812778], [3.98338, 5.338923, 13.150013], [3.988545, 2.644206, 12.197851], [5.983063, 4.463975, 11.266302], [1.990729, 1.774808, 10.418301], [3.990719, 3.530252, 9.544169], [5.984555, 5.34035, 8.650764], [5.986939, 2.773253, 7.580132], [3.796486, 4.433126, 6.943384], [5.990122, 6.214045, 5.628503], [7.962196, 7.967514, 16.332252], [7.963994, 5.293352, 16.991873], [5.965261, 7.063881, 17.928052], [5.965285, 4.418793, 18.859962], [7.960027, 6.19637, 19.706596], [5.97778, -0.941518, 20.610985], [5.995475, 1.81207, 0.887483], [7.987992, 3.565936, 1.710807], [7.987447, 0.941937, 2.663027], [5.993527, 2.791755, 3.670706], [5.994965, 0.175221, 4.322537], [5.973911, 6.168057, 15.077515], [7.97437, 8.016402, 13.812304], [5.980674, 0.875811, 13.127663], [5.983065, 7.115125, 12.201981], [7.961218, 0.018066, 11.254488], [3.996674, 6.245637, 10.456975], [5.984574, 8.011696, 9.490745], [7.979242, 0.91615, 8.590672], [8.073797, 7.134094, 7.808639], [5.986589, 0.1651, 6.923635], [8.04369, 1.875471, 5.61959], [1.973014, 3.494925, 16.331322], [1.972427, 0.830124, 16.998024], [7.961618, 2.593508, 17.925698], [7.961115, -0.040079, 18.874476], [1.966407, 1.722378, 19.709749], [7.959415, 3.507381, 20.600681], [7.981399, 6.283218, 0.817012], [2.001486, 8.075733, 1.684793], [2.001086, 5.366225, 2.526327], [8.078686, 7.159147, 3.449512], [8.175394, 4.451042, 4.295496], [7.968872, 1.708291, 15.075885], [1.986723, 3.535103, 13.816204], [7.977721, 5.339064, 13.148859], [7.976497, 2.643063, 12.19635], [1.989434, 4.464218, 11.290922], [5.984371, 1.779736, 10.380943], [7.978985, 3.530946, 9.54255], [1.992851, 5.341792, 8.724957], [1.993849, 2.605689, 7.696784], [8.17778, 4.431119, 6.94388], [1.997733, 6.384565, 5.620296]]}}, {"cell": "Σ5(210) tilt boundary with one K", "site": "in place of one Al, 0.7 Å from site 3, 15 neighbours at 3.00–3.58 Å and the next at 3.92", "energy_from_the_grain_eV": -1.802, "k_mesh": [6, 6, 3], "energy_eV": -48550.791647093676, "stress_GPa": [[-0.0102, 0.0014, -0.0194], [0.0014, -0.6289, 0.3445], [-0.0194, 0.3445, -1.2492]], "total_site_moment_bohr_magnetons": 0.0, "start_made_by": "relaxation in the learned potential PET-OMat", "start_angstrom": {"symbols": ["Al", "Al", "Al", "Al", "Al", "Al", "Al", "Al", "Al", "Al", "Al", "Al", "Al", "Al", "Al", "Al", "Al", "Al", "Al", "Al", "Al", "Al", "Al", "K", "Al", "Al", "Al", "Al", "Al", "Al", "Al", "Al", "Al", "Al", "Al", "Al", "Al", "Al", "Al", "Al", "Al", "Al", "Al", "Al", "Al", "Al", "Al", "Al", "Al", "Al", "Al", "Al", "Al", "Al", "Al", "Al", "Al", "Al", "Al", "Al", "Al", "Al", "Al", "Al", "Al", "Al", "Al", "Al", "Al", "Al", "Al", "Al", "Al", "Al", "Al", "Al", "Al", "Al", "Al", "Al", "Al", "Al", "Al", "Al", "Al", "Al", "Al", "Al"], "cell": [[7.9864, 0.0, 0.0], [0.0, 8.929067, 0.0], [1.963323, -0.967316, 20.647925]], "positions": [[3.510164, 7.722345, 16.375688], [3.893422, 5.222551, 17.141584], [1.973159, 6.859359, 18.336152], [1.972918, 4.253889, 18.992641], [4.021208, 6.091062, 19.89014], [9.955397, -0.987563, 20.79017], [2.004301, 1.750473, 0.950234], [3.997408, 3.510384, 1.7995], [3.995403, 0.871166, 2.743576], [2.002888, 2.644278, 3.682595], [2.003931, -0.016646, 4.381622], [1.984, 6.084108, 14.895428], [3.99634, 8.138068, 13.862001], [1.990029, 0.930424, 12.931031], [1.99107, 7.190302, 12.155819], [4.000517, 0.069687, 11.183849], [7.979855, 6.326813, 10.319743], [1.994516, 8.075801, 9.468533], [3.992915, 0.971348, 8.521793], [3.994079, 7.196988, 7.573687], [1.996723, 0.057678, 6.908658], [3.994464, 1.8253, 5.632904], [5.964318, 3.697143, 16.352512], [5.978513, 0.581005, 16.306516], [3.974713, 2.573028, 17.964052], [3.953724, -0.134416, 18.893298], [5.960914, 1.634153, 19.736885], [3.970388, 3.43501, 20.725881], [3.998335, 6.204785, 1.018078], [5.987715, 7.990846, 1.837926], [5.995995, 5.337903, 2.772823], [3.994295, 7.10831, 3.71953], [3.992459, 4.432239, 4.367739], [3.725891, 1.978312, 14.792027], [5.981568, 3.593075, 13.792127], [4.034909, 5.451916, 13.052022], [3.994171, 2.759052, 12.065877], [5.984478, 4.560649, 11.18572], [1.992692, 1.852998, 10.287532], [3.996063, 3.619706, 9.438653], [5.988185, 5.438111, 8.525426], [5.988582, 2.727766, 7.562323], [3.998123, 4.526212, 6.894426], [5.993778, 6.292946, 5.642761], [8.426798, 7.704488, 16.373395], [8.03533, 5.216945, 17.150324], [5.9616, 6.911168, 17.98563], [5.961419, 4.331929, 18.989136], [7.905339, 6.090747, 19.88978], [5.962003, -0.992411, 20.693009], [5.991452, 1.751265, 0.949562], [7.990707, 3.5131, 1.816963], [7.989669, 0.886412, 2.784359], [5.985766, 2.644016, 3.681453], [5.982018, -0.016675, 4.37892], [5.975807, 6.241844, 15.124638], [7.966294, 8.139256, 13.857459], [5.979668, 0.97263, 13.020392], [5.982868, 7.21458, 12.159486], [7.968646, 0.069929, 11.182301], [3.992322, 6.326598, 10.320955], [5.987323, 8.072711, 9.463768], [7.983494, 0.971244, 8.520269], [7.984272, 7.198673, 7.574228], [5.98837, 0.053198, 6.905345], [7.986301, 1.82916, 5.637546], [1.970158, 3.542648, 16.274427], [1.960041, 0.92653, 17.023279], [7.949735, 2.577144, 17.977487], [7.971664, -0.138172, 18.894231], [1.970515, 1.632018, 19.808499], [7.954435, 3.435767, 20.728288], [7.991283, 6.209688, 0.976892], [2.007621, 7.990254, 1.83931], [1.995241, 5.336834, 2.770583], [7.987639, 7.113159, 3.702717], [7.986424, 4.436926, 4.371946], [8.222028, 1.974056, 14.775305], [1.98595, 3.699407, 13.656725], [7.927633, 5.453453, 13.048307], [7.971989, 2.760317, 12.060704], [1.992246, 4.56892, 11.132215], [5.985456, 1.854512, 10.298336], [7.979066, 3.619841, 9.436878], [1.995937, 5.448029, 8.502183], [1.997025, 2.734055, 7.56184], [7.982043, 4.526315, 6.897131], [1.994357, 6.294252, 5.639759]]}, "relaxed_by_dft_angstrom": {"symbols": ["Al", "Al", "Al", "Al", "Al", "Al", "Al", "Al", "Al", "Al", "Al", "Al", "Al", "Al", "Al", "Al", "Al", "Al", "Al", "Al", "Al", "Al", "Al", "K", "Al", "Al", "Al", "Al", "Al", "Al", "Al", "Al", "Al", "Al", "Al", "Al", "Al", "Al", "Al", "Al", "Al", "Al", "Al", "Al", "Al", "Al", "Al", "Al", "Al", "Al", "Al", "Al", "Al", "Al", "Al", "Al", "Al", "Al", "Al", "Al", "Al", "Al", "Al", "Al", "Al", "Al", "Al", "Al", "Al", "Al", "Al", "Al", "Al", "Al", "Al", "Al", "Al", "Al", "Al", "Al", "Al", "Al", "Al", "Al", "Al", "Al", "Al", "Al"], "cell": [[7.9864, 0.0, 0.0], [0.0, 8.929067, 0.0], [1.963323, -0.967316, 20.647925]], "positions": [[3.602394, 7.688244, 16.372954], [3.913421, 5.214706, 17.165255], [1.970473, 6.905457, 18.271147], [1.967809, 4.294909, 18.996573], [3.994781, 6.099434, 19.884276], [9.952952, -1.005474, 20.750318], [2.010301, 1.729274, 0.944288], [3.996714, 3.494014, 1.798293], [3.997838, 0.868912, 2.755443], [1.999783, 2.644846, 3.681791], [1.99846, -0.011169, 4.385036], [1.986379, 6.082293, 14.914918], [4.001118, 8.160243, 13.852551], [1.99126, 0.954909, 12.921579], [1.992216, 7.204068, 12.163568], [3.999798, 0.07699, 11.181339], [7.977467, 6.323793, 10.32034], [1.992712, 8.076038, 9.477376], [3.99081, 0.969389, 8.515861], [3.991848, 7.198242, 7.584368], [1.995857, 0.057671, 6.911636], [3.996374, 1.839393, 5.629995], [5.957323, 3.672656, 16.358275], [5.975806, 0.5971, 16.318018], [3.9644, 2.577196, 17.994115], [3.963613, -0.131485, 18.898308], [5.962685, 1.632182, 19.748228], [3.972499, 3.431109, 20.717771], [3.997113, 6.193092, 1.009786], [5.990552, 7.978922, 1.837996], [5.996669, 5.327021, 2.765464], [3.99653, 7.112438, 3.712962], [3.998434, 4.436726, 4.366923], [3.72767, 1.982663, 14.806096], [5.985926, 3.600567, 13.791398], [4.029784, 5.459664, 13.043612], [3.990734, 2.761892, 12.072798], [5.983536, 4.559874, 11.183645], [1.992661, 1.854906, 10.281015], [3.99359, 3.620759, 9.44335], [5.985275, 5.439305, 8.512102], [5.986091, 2.73453, 7.556961], [3.989483, 4.534348, 6.893482], [5.990369, 6.304576, 5.642876], [8.343824, 7.684399, 16.364161], [8.008066, 5.215826, 17.164656], [5.961044, 6.935811, 18.018893], [5.960374, 4.343243, 18.989476], [7.928611, 6.098259, 19.883539], [5.962017, -1.02016, 20.698824], [5.984273, 1.730188, 0.946456], [7.989954, 3.496128, 1.803256], [7.991404, 0.876703, 2.761649], [5.994846, 2.646448, 3.683013], [5.997959, -0.011863, 4.381261], [5.973512, 6.2081, 15.104938], [7.958991, 8.158451, 13.845278], [5.983208, 0.984258, 12.98517], [5.981098, 7.21655, 12.154189], [7.970195, 0.077372, 11.182666], [3.992613, 6.323805, 10.317055], [5.985489, 8.071105, 9.469846], [7.981621, 0.970979, 8.515843], [7.981121, 7.201885, 7.584721], [5.984608, 0.058381, 6.906921], [7.985553, 1.838709, 5.639047], [1.966928, 3.539501, 16.313965], [1.970921, 0.872225, 17.021824], [7.960242, 2.580016, 17.996869], [7.962338, -0.134935, 18.897504], [1.967879, 1.626335, 19.78649], [7.948442, 3.430809, 20.71879], [7.990717, 6.197056, 0.981905], [2.004209, 7.979635, 1.838589], [1.998594, 5.326614, 2.768202], [7.990257, 7.114076, 3.704079], [7.990307, 4.431002, 4.369594], [8.227838, 1.969177, 14.790614], [1.988451, 3.706588, 13.686763], [7.93645, 5.459686, 13.039428], [7.979099, 2.761161, 12.067738], [1.993086, 4.568918, 11.146514], [5.985496, 1.854491, 10.28413], [7.977431, 3.622599, 9.443424], [1.993336, 5.446525, 8.509832], [1.994494, 2.732832, 7.56349], [7.98381, 4.537193, 6.895523], [1.998249, 6.303022, 5.647232]]}}, {"cell": "clean Σ9(221) tilt boundary", "dft_version": "0.2.0", "k_mesh": [6, 6, 2], "energy_eV": -51873.95274300951, "stress_GPa": [[0.6653, -0.0, -0.0], [-0.0, 0.4298, -0.0756], [-0.0, -0.0756, -0.1205]], "total_site_moment_bohr_magnetons": 0.0, "start_made_by": "relaxation in the learned potential PET-OMat", "start_angstrom": {"symbols": ["Al", "Al", "Al", "Al", "Al", "Al", "Al", "Al", "Al", "Al", "Al", "Al", "Al", "Al", "Al", "Al", "Al", "Al", "Al", "Al", "Al", "Al", "Al", "Al", "Al", "Al", "Al", "Al", "Al", "Al", "Al", "Al", "Al", "Al", "Al", "Al", "Al", "Al", "Al", "Al", "Al", "Al", "Al", "Al", "Al", "Al", "Al", "Al", "Al", "Al", "Al", "Al", "Al", "Al", "Al", "Al", "Al", "Al", "Al", "Al", "Al", "Al", "Al", "Al", "Al", "Al", "Al", "Al", "Al", "Al", "Al", "Al", "Al", "Al", "Al", "Al", "Al", "Al", "Al", "Al", "Al", "Al", "Al", "Al", "Al", "Al", "Al", "Al", "Al", "Al", "Al", "Al", "Al", "Al", "Al", "Al"], "cell": [[8.470856, 0.0, 0.0], [0.0, 8.470856, 0.0], [-0.0, -1.976533, 22.169873]], "positions": [[0.696981, 6.234235, 17.330133], [2.10879, 0.186205, 16.924385], [0.696981, 1.96728, 18.621892], [2.10879, 4.391044, 18.980704], [0.696981, -1.683618, 19.920353], [2.10879, 0.587889, 20.543976], [0.696981, 2.988031, 21.191383], [2.10879, 5.304702, 21.759375], [0.696981, 1.185464, 0.437215], [2.10879, 3.502134, 1.005208], [0.696981, 5.902277, 1.652615], [2.10879, 8.173784, 2.276238], [0.696981, 2.099122, 3.215887], [2.10879, 4.522885, 3.574698], [0.696981, 6.30396, 5.272205], [2.10879, 0.255931, 4.866457], [0.696981, 2.575184, 16.034259], [2.10879, 4.859469, 15.412936], [0.696981, -1.197228, 14.764753], [2.10879, 1.113983, 14.130154], [0.696981, 3.473735, 13.374828], [2.10879, 5.840253, 12.779496], [0.696981, -0.286709, 12.099228], [2.10879, 2.048191, 11.437266], [0.696981, 4.441974, 10.759324], [2.10879, 6.776875, 10.097363], [0.696981, 0.649913, 9.417095], [2.10879, 3.016431, 8.821762], [0.696981, 5.376183, 8.066436], [2.10879, 7.687393, 7.431838], [0.696981, 1.630697, 6.783655], [2.10879, 3.914982, 6.162332], [3.5206, 6.234235, 17.330133], [4.932409, 0.186205, 16.924385], [3.5206, 1.96728, 18.621892], [4.932409, 4.391044, 18.980704], [3.5206, -1.683618, 19.920353], [4.932409, 0.587889, 20.543976], [3.5206, 2.988031, 21.191383], [4.932409, 5.304702, 21.759375], [3.5206, 1.185464, 0.437215], [4.932409, 3.502134, 1.005208], [3.5206, 5.902277, 1.652615], [4.932409, 8.173784, 2.276238], [3.5206, 2.099122, 3.215887], [4.932409, 4.522885, 3.574698], [3.5206, 6.30396, 5.272205], [4.932409, 0.255931, 4.866457], [3.5206, 2.575184, 16.034259], [4.932409, 4.859469, 15.412936], [3.5206, -1.197228, 14.764753], [4.932409, 1.113983, 14.130154], [3.5206, 3.473735, 13.374828], [4.932409, 5.840253, 12.779496], [3.5206, -0.286709, 12.099228], [4.932409, 2.048191, 11.437266], [3.5206, 4.441974, 10.759324], [4.932409, 6.776875, 10.097363], [3.5206, 0.649913, 9.417095], [4.932409, 3.016431, 8.821762], [3.5206, 5.376183, 8.066436], [4.932409, 7.687393, 7.431838], [3.5206, 1.630697, 6.783655], [4.932409, 3.914982, 6.162332], [6.344218, 6.234235, 17.330133], [7.756028, 0.186205, 16.924385], [6.344218, 1.96728, 18.621892], [7.756028, 4.391044, 18.980704], [6.344218, -1.683618, 19.920353], [7.756028, 0.587889, 20.543976], [6.344218, 2.988031, 21.191383], [7.756028, 5.304702, 21.759375], [6.344218, 1.185464, 0.437215], [7.756028, 3.502134, 1.005208], [6.344218, 5.902277, 1.652615], [7.756028, 8.173784, 2.276238], [6.344218, 2.099122, 3.215887], [7.756028, 4.522885, 3.574698], [6.344218, 6.30396, 5.272205], [7.756028, 0.255931, 4.866457], [6.344218, 2.575184, 16.034259], [7.756028, 4.859469, 15.412936], [6.344218, -1.197228, 14.764753], [7.756028, 1.113983, 14.130154], [6.344218, 3.473735, 13.374828], [7.756028, 5.840253, 12.779496], [6.344218, -0.286709, 12.099228], [7.756028, 2.048191, 11.437266], [6.344218, 4.441974, 10.759324], [7.756028, 6.776875, 10.097363], [6.344218, 0.649913, 9.417095], [7.756028, 3.016431, 8.821762], [6.344218, 5.376183, 8.066436], [7.756028, 7.687393, 7.431838], [6.344218, 1.630697, 6.783655], [7.756028, 3.914982, 6.162332]]}, "relaxed_by_dft_angstrom": {"symbols": ["Al", "Al", "Al", "Al", "Al", "Al", "Al", "Al", "Al", "Al", "Al", "Al", "Al", "Al", "Al", "Al", "Al", "Al", "Al", "Al", "Al", "Al", "Al", "Al", "Al", "Al", "Al", "Al", "Al", "Al", "Al", "Al", "Al", "Al", "Al", "Al", "Al", "Al", "Al", "Al", "Al", "Al", "Al", "Al", "Al", "Al", "Al", "Al", "Al", "Al", "Al", "Al", "Al", "Al", "Al", "Al", "Al", "Al", "Al", "Al", "Al", "Al", "Al", "Al", "Al", "Al", "Al", "Al", "Al", "Al", "Al", "Al", "Al", "Al", "Al", "Al", "Al", "Al", "Al", "Al", "Al", "Al", "Al", "Al", "Al", "Al", "Al", "Al", "Al", "Al", "Al", "Al", "Al", "Al", "Al", "Al"], "cell": [[8.470856, 0.0, 0.0], [0.0, 8.470856, 0.0], [0.0, -1.976533, 22.169873]], "positions": [[0.696981, 6.229001, 17.336479], [2.10879, 0.177222, 16.872557], [0.696981, 1.940327, 18.605692], [2.10879, 4.371226, 19.00581], [0.696981, -1.684727, 19.921226], [2.10879, 0.599334, 20.554629], [0.696981, 2.985345, 21.175423], [2.10879, 5.308832, 21.767718], [0.696981, 1.181334, 0.428872], [2.10879, 3.50482, 1.021167], [0.696981, 5.890831, 1.641961], [2.10879, 8.174893, 2.275364], [0.696981, 2.118939, 3.190781], [2.10879, 4.549839, 3.590899], [0.696981, 6.312944, 5.324033], [2.10879, 0.261165, 4.860111], [0.696981, 2.576846, 16.02574], [2.10879, 4.871409, 15.406802], [0.696981, -1.206397, 14.759712], [2.10879, 1.113511, 14.11714], [0.696981, 3.477314, 13.383515], [2.10879, 5.834682, 12.773413], [0.696981, -0.284554, 12.097152], [2.10879, 2.055143, 11.438552], [0.696981, 4.435023, 10.758039], [2.10879, 6.774719, 10.099438], [0.696981, 0.655483, 9.423177], [2.10879, 3.012851, 8.813076], [0.696981, 5.376655, 8.079451], [2.10879, 7.696562, 7.436878], [0.696981, 1.618757, 6.789789], [2.10879, 3.913319, 6.170851], [3.5206, 6.229001, 17.336479], [4.932409, 0.177222, 16.872557], [3.5206, 1.940327, 18.605692], [4.932409, 4.371226, 19.00581], [3.5206, -1.684727, 19.921226], [4.932409, 0.599334, 20.554629], [3.5206, 2.985345, 21.175423], [4.932409, 5.308832, 21.767718], [3.5206, 1.181334, 0.428872], [4.932409, 3.50482, 1.021167], [3.5206, 5.890831, 1.641961], [4.932409, 8.174893, 2.275364], [3.5206, 2.118939, 3.190781], [4.932409, 4.549839, 3.590899], [3.5206, 6.312944, 5.324033], [4.932409, 0.261165, 4.860111], [3.5206, 2.576846, 16.02574], [4.932409, 4.871409, 15.406802], [3.5206, -1.206397, 14.759712], [4.932409, 1.113511, 14.11714], [3.5206, 3.477314, 13.383515], [4.932409, 5.834682, 12.773413], [3.5206, -0.284554, 12.097152], [4.932409, 2.055143, 11.438552], [3.5206, 4.435023, 10.758039], [4.932409, 6.774719, 10.099438], [3.5206, 0.655483, 9.423177], [4.932409, 3.012851, 8.813076], [3.5206, 5.376655, 8.079451], [4.932409, 7.696562, 7.436878], [3.5206, 1.618757, 6.789789], [4.932409, 3.913319, 6.170851], [6.344218, 6.229001, 17.336479], [7.756028, 0.177222, 16.872557], [6.344218, 1.940327, 18.605692], [7.756028, 4.371226, 19.00581], [6.344218, -1.684727, 19.921226], [7.756028, 0.599334, 20.554629], [6.344218, 2.985345, 21.175423], [7.756028, 5.308832, 21.767718], [6.344218, 1.181334, 0.428872], [7.756028, 3.50482, 1.021167], [6.344218, 5.890831, 1.641961], [7.756028, 8.174893, 2.275364], [6.344218, 2.118939, 3.190781], [7.756028, 4.549839, 3.590899], [6.344218, 6.312944, 5.324033], [7.756028, 0.261165, 4.860111], [6.344218, 2.576846, 16.02574], [7.756028, 4.871409, 15.406802], [6.344218, -1.206397, 14.759712], [7.756028, 1.113511, 14.11714], [6.344218, 3.477314, 13.383515], [7.756028, 5.834682, 12.773413], [6.344218, -0.284554, 12.097152], [7.756028, 2.055143, 11.438552], [6.344218, 4.435023, 10.758039], [7.756028, 6.774719, 10.099438], [6.344218, 0.655483, 9.423177], [7.756028, 3.012851, 8.813076], [6.344218, 5.376655, 8.079451], [7.756028, 7.696562, 7.436878], [6.344218, 1.618757, 6.789789], [7.756028, 3.913319, 6.170851]]}}, {"cell": "Σ9(221) tilt boundary with one K", "site": "in place of one Al, 1.0 Å from site 2, with like sites only 2.82 Å apart, 15 neighbours at 3.00–3.72 Å and the next at 4.23", "energy_from_the_grain_eV": -1.926, "k_mesh": [6, 6, 2], "energy_eV": -52874.59393563719, "stress_GPa": [[-0.6738, -0.0, -0.0], [-0.0, -1.0047, -0.0579], [-0.0, -0.0579, -1.805]], "total_site_moment_bohr_magnetons": 0.0, "start_made_by": "relaxation in the learned potential PET-OMat", "start_angstrom": {"symbols": ["Al", "Al", "Al", "Al", "Al", "Al", "Al", "Al", "Al", "Al", "Al", "Al", "Al", "Al", "Al", "Al", "Al", "Al", "Al", "Al", "Al", "Al", "Al", "Al", "Al", "Al", "Al", "Al", "Al", "Al", "Al", "Al", "Al", "Al", "Al", "Al", "Al", "Al", "Al", "Al", "Al", "Al", "Al", "Al", "Al", "Al", "Al", "Al", "Al", "Al", "Al", "Al", "Al", "Al", "Al", "Al", "Al", "Al", "Al", "Al", "Al", "Al", "Al", "Al", "Al", "Al", "Al", "Al", "Al", "Al", "Al", "Al", "Al", "Al", "Al", "K", "Al", "Al", "Al", "Al", "Al", "Al", "Al", "Al", "Al", "Al", "Al", "Al", "Al", "Al", "Al", "Al", "Al", "Al", "Al", "Al"], "cell": [[8.470856, 0.0, 0.0], [0.0, 8.470856, 0.0], [0.0, -1.976533, 22.169873]], "positions": [[0.695158, 6.214493, 17.301971], [2.106733, 0.14251, 16.794506], [0.689217, 1.809551, 18.555481], [2.102359, 4.269095, 18.848208], [0.683906, -1.765699, 19.866926], [2.098268, 0.499341, 20.494418], [0.683642, 2.920241, 21.033677], [2.10942, 5.243356, 21.658566], [0.706335, 1.050576, 0.411273], [2.146874, 3.520186, 0.833989], [0.696472, 5.755649, 1.449588], [2.209037, 8.032695, 2.200475], [1.243796, 2.165815, 2.879062], [2.104353, 4.832752, 3.584615], [0.73302, 6.266107, 5.591487], [2.089009, 0.25034, 4.833299], [0.698486, 2.59123, 16.03446], [2.10886, 4.866979, 15.398884], [0.697884, -1.217809, 14.741308], [2.109325, 1.121469, 14.123523], [0.6991, 3.474299, 13.405292], [2.112419, 5.832286, 12.788253], [0.69872, -0.281876, 12.126207], [2.109517, 2.064225, 11.463371], [0.702387, 4.429772, 10.808236], [2.12074, 6.786292, 10.154423], [0.69782, 0.657529, 9.492382], [2.113481, 3.011823, 8.827323], [0.728585, 5.398875, 8.225425], [2.116785, 7.732036, 7.498324], [0.699543, 1.575096, 6.876746], [2.09652, 3.926503, 6.21251], [3.521544, 6.213127, 17.301906], [4.936356, 0.14251, 16.794506], [3.521544, 1.799818, 18.531573], [4.940729, 4.269095, 18.848208], [3.521544, -1.754916, 19.862926], [4.944821, 0.499341, 20.494418], [3.521544, 2.954282, 20.954444], [4.933668, 5.243356, 21.658566], [3.521544, 1.145265, 0.386849], [4.896215, 3.520186, 0.833989], [3.521544, 5.775071, 1.428759], [4.834052, 8.032695, 2.200475], [3.521544, 2.575926, 4.217018], [4.938735, 4.832752, 3.584615], [3.521544, 6.37652, 5.46943], [4.954079, 0.25034, 4.833299], [3.521544, 2.5946, 16.026173], [4.934228, 4.866979, 15.398884], [3.521544, -1.216706, 14.744327], [4.933764, 1.121469, 14.123523], [3.521544, 3.477208, 13.398601], [4.930669, 5.832286, 12.788253], [3.521544, -0.271423, 12.130539], [4.933571, 2.064225, 11.463371], [3.521544, 4.430212, 10.785727], [4.922348, 6.786292, 10.154423], [3.521544, 0.665596, 9.480994], [4.929607, 3.011823, 8.827323], [3.521544, 5.36885, 8.128173], [4.926304, 7.732036, 7.498324], [3.521544, 1.593095, 6.844131], [4.946568, 3.926503, 6.21251], [6.347931, 6.214493, 17.301971], [7.756972, 0.146046, 16.792804], [6.353871, 1.809551, 18.555481], [7.756972, 4.282006, 18.884424], [6.359182, -1.765699, 19.866926], [7.756972, 0.523499, 20.552142], [6.359447, 2.920241, 21.033677], [7.756972, 5.265025, 21.763342], [6.336754, 1.050576, 0.411273], [7.756972, 3.345622, 1.046912], [6.346617, 5.755649, 1.449588], [7.756972, 7.982345, 3.230177], [5.799293, 2.165815, 2.879062], [7.756972, 4.665995, 3.63336], [6.310069, 6.266107, 5.591487], [7.756972, 2.174055, 4.629695], [6.344603, 2.59123, 16.03446], [7.756972, 4.866758, 15.397839], [6.345204, -1.217809, 14.741308], [7.756972, 1.119284, 14.12711], [6.343989, 3.474299, 13.405292], [7.756972, 5.83117, 12.782189], [6.344368, -0.281876, 12.126207], [7.756972, 2.055252, 11.480667], [6.340701, 4.429772, 10.808236], [7.756972, 6.791529, 10.136281], [6.345268, 0.657529, 9.492382], [7.756972, 3.009423, 8.885752], [6.314503, 5.398875, 8.225425], [7.756972, 7.733944, 7.450204], [6.343545, 1.575096, 6.876746], [7.756972, 4.032075, 6.392169]]}, "relaxed_by_dft_angstrom": {"symbols": ["Al", "Al", "Al", "Al", "Al", "Al", "Al", "Al", "Al", "Al", "Al", "Al", "Al", "Al", "Al", "Al", "Al", "Al", "Al", "Al", "Al", "Al", "Al", "Al", "Al", "Al", "Al", "Al", "Al", "Al", "Al", "Al", "Al", "Al", "Al", "Al", "Al", "Al", "Al", "Al", "Al", "Al", "Al", "Al", "Al", "Al", "Al", "Al", "Al", "Al", "Al", "Al", "Al", "Al", "Al", "Al", "Al", "Al", "Al", "Al", "Al", "Al", "Al", "Al", "Al", "Al", "Al", "Al", "Al", "Al", "Al", "Al", "Al", "Al", "Al", "K", "Al", "Al", "Al", "Al", "Al", "Al", "Al", "Al", "Al", "Al", "Al", "Al", "Al", "Al", "Al", "Al", "Al", "Al", "Al", "Al"], "cell": [[8.470856, 0.0, 0.0], [0.0, 8.470856, 0.0], [0.0, -1.976533, 22.169873]], "positions": [[0.695496, 6.238449, 17.304653], [2.104898, 0.159656, 16.814972], [0.686815, 1.822991, 18.569067], [2.101504, 4.275502, 18.824212], [0.689836, -1.769787, 19.880849], [2.09922, 0.497586, 20.489007], [0.682686, 2.924734, 21.04632], [2.105875, 5.230597, 21.65918], [0.703125, 1.055845, 0.411108], [2.138018, 3.521094, 0.828514], [0.705343, 5.78317, 1.45658], [2.209121, 8.048702, 2.191671], [1.238505, 2.13882, 2.909862], [2.103245, 4.781769, 3.564435], [0.726869, 6.259854, 5.538061], [2.098732, 0.204708, 4.846765], [0.69698, 2.597553, 16.045238], [2.110078, 4.871876, 15.411376], [0.698232, -1.205442, 14.746612], [2.109674, 1.127429, 14.127998], [0.699528, 3.478423, 13.409283], [2.113066, 5.836766, 12.791405], [0.698199, -0.276859, 12.127236], [2.108436, 2.06432, 11.464719], [0.698372, 4.432237, 10.808579], [2.11508, 6.787974, 10.154434], [0.698645, 0.65625, 9.481017], [2.107097, 3.013189, 8.833065], [0.713831, 5.39898, 8.207189], [2.113119, 7.716584, 7.500626], [0.700923, 1.58778, 6.857641], [2.099809, 3.935627, 6.20628], [3.521544, 6.2396, 17.299572], [4.93819, 0.159656, 16.814972], [3.521544, 1.816074, 18.545466], [4.941585, 4.275502, 18.824212], [3.521544, -1.769972, 19.866409], [4.943868, 0.497586, 20.489007], [3.521544, 2.946875, 20.978471], [4.937213, 5.230597, 21.65918], [3.521544, 1.139375, 0.369155], [4.90507, 3.521094, 0.828514], [3.521544, 5.788709, 1.454658], [4.833968, 8.048702, 2.191671], [3.521544, 2.535471, 4.252055], [4.939843, 4.781769, 3.564435], [3.521544, 6.338071, 5.460746], [4.944356, 0.204708, 4.846765], [3.521544, 2.592251, 16.031054], [4.93301, 4.871876, 15.411376], [3.521544, -1.204344, 14.748984], [4.933414, 1.127429, 14.127998], [3.521544, 3.483108, 13.398163], [4.930023, 5.836766, 12.791405], [3.521544, -0.2672, 12.132118], [4.934652, 2.06432, 11.464719], [3.521544, 4.433866, 10.783639], [4.928008, 6.787974, 10.154434], [3.521544, 0.659955, 9.481212], [4.935991, 3.013189, 8.833065], [3.521544, 5.371606, 8.136486], [4.929969, 7.716584, 7.500626], [3.521544, 1.595206, 6.845932], [4.943279, 3.935627, 6.20628], [6.347592, 6.238449, 17.304653], [7.756972, 0.160344, 16.820641], [6.356273, 1.822991, 18.569067], [7.756972, 4.297894, 18.876908], [6.353252, -1.769787, 19.880849], [7.756972, 0.511846, 20.546821], [6.360402, 2.924734, 21.04632], [7.756972, 5.258523, 21.750266], [6.339963, 1.055845, 0.411108], [7.756972, 3.371325, 1.020351], [6.337745, 5.78317, 1.45658], [7.756972, 7.979399, 3.229538], [5.804583, 2.13882, 2.909862], [7.756972, 4.621002, 3.595104], [6.316219, 6.259854, 5.538061], [7.756972, 2.155605, 4.630828], [6.346108, 2.597553, 16.045238], [7.756972, 4.874369, 15.409079], [6.344856, -1.205442, 14.746612], [7.756972, 1.127548, 14.132466], [6.34356, 3.478423, 13.409283], [7.756972, 5.834878, 12.788999], [6.34489, -0.276859, 12.127236], [7.756972, 2.056436, 11.477565], [6.344716, 4.432237, 10.808579], [7.756972, 6.7972, 10.148512], [6.344443, 0.65625, 9.481017], [7.756972, 3.009508, 8.876006], [6.329257, 5.39898, 8.207189], [7.756972, 7.724458, 7.449085], [6.342166, 1.58778, 6.857641], [7.756972, 4.030286, 6.352858]]}}, {"cell": "Σ9(221) tilt boundary with one K", "site": "in place of one Al, 0.4 Å from site 5, with like sites only 2.82 Å apart, 14 neighbours at 3.07–3.37 Å and the next at 4.22", "energy_from_the_grain_eV": -1.907, "k_mesh": [6, 6, 2], "energy_eV": -52874.64082059816, "stress_GPa": [[-0.5737, 0.007, -0.23], [0.007, -0.8445, 0.2081], [-0.23, 0.2081, -1.3193]], "total_site_moment_bohr_magnetons": 0.0, "start_made_by": "relaxation in the learned potential PET-OMat", "start_angstrom": {"symbols": ["Al", "Al", "Al", "Al", "Al", "Al", "Al", "Al", "Al", "Al", "Al", "Al", "Al", "Al", "Al", "Al", "Al", "Al", "Al", "Al", "Al", "Al", "Al", "Al", "Al", "Al", "Al", "Al", "Al", "Al", "Al", "Al", "Al", "Al", "Al", "Al", "Al", "Al", "Al", "Al", "Al", "Al", "Al", "Al", "Al", "Al", "K", "Al", "Al", "Al", "Al", "Al", "Al", "Al", "Al", "Al", "Al", "Al", "Al", "Al", "Al", "Al", "Al", "Al", "Al", "Al", "Al", "Al", "Al", "Al", "Al", "Al", "Al", "Al", "Al", "Al", "Al", "Al", "Al", "Al", "Al", "Al", "Al", "Al", "Al", "Al", "Al", "Al", "Al", "Al", "Al", "Al", "Al", "Al", "Al", "Al"], "cell": [[8.470856, 0.0, 0.0], [0.0, 8.470856, 0.0], [0.0, -1.976533, 22.169873]], "positions": [[0.728008, 6.587652, 17.388764], [2.127636, 0.407209, 16.738637], [0.687211, 1.801935, 18.661003], [2.093753, 4.235409, 18.397616], [0.610475, -2.306925, 19.977101], [2.038265, 0.133332, 20.388249], [0.58068, 2.621112, 21.17973], [2.001223, 4.859275, 21.913058], [0.591471, 0.742108, 0.341474], [2.001923, 3.106683, 0.894978], [0.564897, 5.448116, 1.780843], [1.970267, 7.805014, 2.350866], [0.571219, 1.794078, 2.842215], [1.93825, 3.967466, 3.646788], [0.486702, 6.520257, 4.52982], [1.963208, 0.623703, 4.935112], [0.724646, 2.850437, 16.149487], [2.140949, 5.14839, 15.499464], [0.73641, -0.980943, 14.754812], [2.152343, 1.390606, 14.17092], [0.745723, 3.734501, 13.501646], [2.166888, 6.060444, 12.825008], [0.757579, -0.035433, 12.166382], [2.17527, 2.310919, 11.537137], [0.777219, 4.669147, 10.843201], [2.192067, 7.008518, 10.197407], [0.773604, 0.88418, 9.551698], [2.196224, 3.218008, 8.934503], [0.835338, 5.60546, 8.135687], [2.174823, 7.932517, 7.539479], [0.71529, 1.823825, 6.981812], [2.210622, 3.970847, 6.298452], [3.553803, 6.587287, 17.380628], [4.952521, 0.409724, 16.739612], [3.509491, 1.800219, 18.659693], [4.917404, 4.233077, 18.398711], [3.429327, -2.298237, 19.960632], [4.865572, 0.129307, 20.376478], [3.396193, 2.617928, 21.18646], [4.821817, 4.858434, 21.87844], [3.417905, 0.756214, 0.308169], [4.821673, 3.096194, 0.879563], [3.397094, 5.424864, 1.742185], [4.8453, 7.828177, 2.29314], [3.404479, 1.664319, 2.872629], [4.798037, 3.858166, 3.604837], [3.521786, 6.420761, 4.956565], [5.042997, 0.66037, 4.920915], [3.549275, 2.849766, 16.148799], [4.966005, 5.148353, 15.496487], [3.560572, -0.978781, 14.751343], [4.978661, 1.392175, 14.168959], [3.572155, 3.733564, 13.50494], [4.988703, 6.063751, 12.823025], [3.58628, -0.033718, 12.161783], [4.998859, 2.311418, 11.525641], [3.59852, 4.665719, 10.842851], [5.014112, 7.00274, 10.175392], [3.603075, 0.881836, 9.539938], [5.016393, 3.232116, 8.907627], [3.62238, 5.577068, 8.164257], [5.036333, 7.922237, 7.510565], [3.604299, 1.743677, 6.93742], [5.112188, 4.06856, 6.245715], [6.375136, 6.588188, 17.377937], [7.775072, 0.408588, 16.739857], [6.335702, 1.80355, 18.66569], [7.742951, 4.236379, 18.399678], [6.266449, -2.307003, 19.95798], [7.693237, 0.129025, 20.379402], [6.217812, 2.61915, 21.190919], [7.643553, 4.850414, 21.927499], [6.252861, 0.755087, 0.293529], [7.651257, 3.133933, 0.878636], [6.180247, 5.461015, 1.807825], [7.61093, 7.789444, 2.370118], [6.305952, 1.749765, 2.80783], [7.572808, 4.065351, 3.651514], [6.520832, 6.605667, 5.505055], [7.743302, 0.582579, 4.924088], [6.373213, 2.850799, 16.152374], [7.789696, 5.149105, 15.497519], [6.383514, -0.976863, 14.748252], [7.798986, 1.391109, 14.168275], [6.395478, 3.734506, 13.502678], [7.812896, 6.064498, 12.824905], [6.407059, -0.036484, 12.149558], [7.818076, 2.311698, 11.526358], [6.416481, 4.66508, 10.849077], [7.837842, 6.994957, 10.172979], [6.427525, 0.876056, 9.512806], [7.838709, 3.263679, 8.921496], [6.452565, 5.598244, 8.160601], [7.877733, 7.90985, 7.519221], [6.455849, 1.86096, 6.958885], [7.927803, 4.208502, 6.245725]]}, "relaxed_by_dft_angstrom": {"symbols": ["Al", "Al", "Al", "Al", "Al", "Al", "Al", "Al", "Al", "Al", "Al", "Al", "Al", "Al", "Al", "Al", "Al", "Al", "Al", "Al", "Al", "Al", "Al", "Al", "Al", "Al", "Al", "Al", "Al", "Al", "Al", "Al", "Al", "Al", "Al", "Al", "Al", "Al", "Al", "Al", "Al", "Al", "Al", "Al", "Al", "Al", "K", "Al", "Al", "Al", "Al", "Al", "Al", "Al", "Al", "Al", "Al", "Al", "Al", "Al", "Al", "Al", "Al", "Al", "Al", "Al", "Al", "Al", "Al", "Al", "Al", "Al", "Al", "Al", "Al", "Al", "Al", "Al", "Al", "Al", "Al", "Al", "Al", "Al", "Al", "Al", "Al", "Al", "Al", "Al", "Al", "Al", "Al", "Al", "Al", "Al"], "cell": [[8.470856, 0.0, 0.0], [0.0, 8.470856, 0.0], [0.0, -1.976533, 22.169873]], "positions": [[0.736427, 6.587329, 17.375026], [2.134617, 0.423283, 16.788648], [0.693663, 1.821472, 18.68103], [2.107182, 4.238501, 18.324687], [0.610329, -2.307858, 19.967391], [2.040458, 0.119217, 20.401741], [0.580706, 2.618515, 21.194744], [2.001235, 4.868202, 21.906404], [0.596204, 0.753319, 0.35183], [2.00358, 3.117804, 0.897975], [0.57175, 5.461059, 1.757896], [1.97999, 7.808301, 2.359878], [0.580244, 1.76864, 2.890993], [1.93665, 3.968983, 3.631511], [0.465739, 6.47452, 4.448179], [1.967902, 0.590162, 4.937616], [0.727268, 2.836251, 16.153047], [2.145835, 5.130595, 15.498485], [0.738976, -0.975732, 14.771163], [2.156603, 1.380368, 14.176088], [0.749382, 3.730595, 13.495932], [2.168299, 6.066681, 12.831586], [0.759078, -0.038228, 12.16514], [2.177251, 2.303314, 11.535233], [0.77153, 4.672435, 10.847559], [2.18955, 7.008577, 10.190643], [0.774308, 0.892583, 9.539976], [2.190289, 3.23344, 8.934404], [0.816594, 5.608391, 8.161037], [2.17117, 7.93428, 7.535197], [0.723139, 1.841994, 6.949402], [2.182053, 4.018758, 6.302181], [3.562967, 6.587347, 17.369036], [4.957181, 0.424777, 16.789039], [3.513736, 1.818325, 18.678021], [4.93188, 4.236506, 18.321323], [3.429344, -2.308495, 19.953701], [4.862463, 0.109836, 20.383403], [3.397299, 2.622908, 21.196151], [4.820034, 4.867511, 21.881378], [3.417106, 0.759591, 0.333166], [4.820781, 3.106931, 0.877677], [3.399337, 5.446465, 1.744412], [4.844467, 7.830958, 2.310891], [3.4182, 1.664665, 2.921301], [4.821069, 3.87332, 3.586309], [3.514255, 6.410501, 4.904145], [5.04362, 0.608339, 4.934805], [3.551837, 2.834648, 16.153431], [4.971868, 5.1295, 15.496719], [3.563553, -0.9729, 14.765619], [4.981093, 1.382402, 14.173235], [3.575802, 3.730067, 13.497985], [4.989611, 6.070249, 12.832065], [3.584132, -0.036962, 12.15885], [4.996248, 2.303157, 11.522849], [3.596195, 4.671379, 10.844437], [5.009161, 7.005035, 10.175746], [3.598763, 0.885207, 9.520717], [5.010996, 3.2457, 8.905052], [3.612982, 5.586841, 8.16208], [5.017218, 7.922875, 7.517582], [3.595246, 1.782066, 6.90374], [5.100289, 4.102187, 6.251172], [6.384217, 6.587514, 17.364649], [7.781093, 0.42385, 16.787599], [6.338051, 1.82156, 18.684536], [7.755919, 4.242452, 18.333515], [6.25872, -2.31283, 19.949734], [7.690693, 0.11986, 20.399429], [6.214544, 2.621102, 21.202945], [7.645484, 4.862174, 21.905191], [6.249066, 0.762277, 0.310941], [7.648114, 3.130185, 0.879729], [6.188468, 5.472519, 1.775426], [7.617878, 7.787802, 2.360163], [6.293092, 1.728716, 2.860533], [7.582932, 4.042202, 3.619551], [6.517085, 6.579711, 5.519276], [7.746625, 0.514497, 4.929508], [6.37611, 2.836934, 16.15607], [7.792873, 5.129039, 15.499485], [6.387235, -0.971887, 14.764697], [7.801745, 1.382212, 14.173582], [6.398296, 3.73135, 13.49682], [7.814451, 6.069948, 12.836743], [6.406045, -0.039097, 12.150936], [7.819564, 2.30715, 11.520453], [6.413845, 4.667117, 10.852965], [7.83478, 6.997774, 10.188329], [6.420584, 0.885288, 9.507372], [7.835986, 3.26285, 8.917208], [6.443038, 5.600461, 8.181586], [7.864753, 7.911991, 7.53804], [6.443628, 1.876184, 6.924851], [7.913271, 4.21437, 6.244495]]}}, {"cell": "Σ9(221) tilt boundary with one K", "site": "in place of one Al, 0.9 Å from site 3, with like sites only 2.82 Å apart, 15 neighbours at 3.00–3.64 Å and the next at 4.27", "energy_from_the_grain_eV": -1.814, "k_mesh": [6, 6, 2], "energy_eV": -52874.458639055905, "stress_GPa": [[-0.7221, -0.0, -0.0], [-0.0, -1.0032, -0.1145], [-0.0, -0.1145, -1.948]], "total_site_moment_bohr_magnetons": 0.0, "start_made_by": "relaxation in the learned potential PET-OMat", "start_angstrom": {"symbols": ["Al", "Al", "Al", "Al", "Al", "Al", "Al", "Al", "Al", "Al", "Al", "Al", "Al", "Al", "Al", "Al", "Al", "Al", "Al", "Al", "Al", "Al", "Al", "Al", "Al", "Al", "Al", "Al", "Al", "Al", "Al", "K", "Al", "Al", "Al", "Al", "Al", "Al", "Al", "Al", "Al", "Al", "Al", "Al", "Al", "Al", "Al", "Al", "Al", "Al", "Al", "Al", "Al", "Al", "Al", "Al", "Al", "Al", "Al", "Al", "Al", "Al", "Al", "Al", "Al", "Al", "Al", "Al", "Al", "Al", "Al", "Al", "Al", "Al", "Al", "Al", "Al", "Al", "Al", "Al", "Al", "Al", "Al", "Al", "Al", "Al", "Al", "Al", "Al", "Al", "Al", "Al", "Al", "Al", "Al", "Al"], "cell": [[8.470856, 0.0, 0.0], [0.0, 8.470856, 0.0], [0.0, -1.976533, 22.169873]], "positions": [[0.696773, 6.182429, 17.332614], [2.109737, 0.129798, 16.902643], [0.698565, 1.908757, 18.591649], [2.109737, 4.338201, 18.966564], [0.694217, -1.690524, 19.873736], [2.109737, 0.602917, 20.536483], [0.696458, 2.983172, 21.106886], [2.109737, 5.299723, 21.699866], [0.664748, 1.187072, 0.292268], [2.109737, 3.531244, 1.018732], [0.687378, 5.842765, 1.544992], [2.109737, 8.268483, 2.076327], [0.667875, 2.069186, 2.908755], [2.109737, 6.391129, 3.80417], [0.176774, 6.390571, 5.602902], [2.109737, 0.37139, 4.834357], [0.697739, 2.536127, 16.043362], [2.109737, 4.824409, 15.436003], [0.697851, -1.244118, 14.802327], [2.109737, 1.073247, 14.16005], [0.702079, 3.440975, 13.43186], [2.109737, 5.796332, 12.83169], [0.703695, -0.334916, 12.168063], [2.109737, 2.028306, 11.500704], [0.708084, 4.399002, 10.827204], [2.109737, 6.724987, 10.15219], [0.713576, 0.599511, 9.556355], [2.109737, 3.00527, 8.83015], [0.683363, 5.305729, 8.109733], [2.109737, 7.572036, 7.437252], [0.694688, 1.501227, 6.997849], [2.109737, 3.736749, 5.274493], [3.5227, 6.182429, 17.332614], [4.935551, 0.131423, 16.912635], [3.520908, 1.908757, 18.591649], [4.930948, 4.351081, 18.993834], [3.525256, -1.690524, 19.873736], [4.946246, 0.591724, 20.509915], [3.523015, 2.983172, 21.106886], [4.939615, 5.305651, 21.75617], [3.554725, 1.187072, 0.292268], [4.941682, 3.525957, 0.968592], [3.532095, 5.842765, 1.544992], [4.920676, 8.175935, 2.250675], [3.551598, 2.069186, 2.908755], [4.893718, 4.538363, 3.627215], [4.042699, 6.390571, 5.602902], [4.924245, 0.57467, 4.874162], [3.521734, 2.536127, 16.043362], [4.934336, 4.824441, 15.435614], [3.521622, -1.244118, 14.802327], [4.93208, 1.067755, 14.165965], [3.517394, 3.440975, 13.43186], [4.930861, 5.790276, 12.829904], [3.515778, -0.334916, 12.168063], [4.921383, 2.019857, 11.533385], [3.511389, 4.399002, 10.827204], [4.921496, 6.71964, 10.182575], [3.505898, 0.599511, 9.556355], [4.924614, 2.981553, 8.925016], [3.53611, 5.305729, 8.109733], [4.98264, 7.736645, 7.621705], [3.524785, 1.501227, 6.997849], [5.036583, 3.821113, 6.260592], [6.345165, 6.183803, 17.341014], [7.754778, 0.131423, 16.912635], [6.345165, 1.933739, 18.59212], [7.759381, 4.351081, 18.993834], [6.345165, -1.699841, 19.895932], [7.744083, 0.591724, 20.509915], [6.345165, 2.985162, 21.132376], [7.750714, 5.305651, 21.75617], [6.345165, 1.15867, 0.390407], [7.748647, 3.525957, 0.968592], [6.345165, 5.856989, 1.604831], [7.769653, 8.175935, 2.250675], [6.345165, 2.191939, 3.042418], [7.796611, 4.538363, 3.627215], [6.345165, 6.806609, 4.279653], [7.766084, 0.57467, 4.874162], [6.345165, 2.533116, 16.037722], [7.755993, 4.824441, 15.435614], [6.345165, -1.248613, 14.806774], [7.758249, 1.067755, 14.165965], [6.345165, 3.439554, 13.432324], [7.759468, 5.790276, 12.829904], [6.345165, -0.338508, 12.184676], [7.768946, 2.019857, 11.533385], [6.345165, 4.399266, 10.832906], [7.768833, 6.71964, 10.182575], [6.345165, 0.63861, 9.624226], [7.765715, 2.981553, 8.925016], [6.345165, 5.357906, 8.165378], [7.707689, 7.736645, 7.621705], [6.345165, 1.543449, 7.003293], [7.653746, 3.821113, 6.260592]]}, "relaxed_by_dft_angstrom": {"symbols": ["Al", "Al", "Al", "Al", "Al", "Al", "Al", "Al", "Al", "Al", "Al", "Al", "Al", "Al", "Al", "Al", "Al", "Al", "Al", "Al", "Al", "Al", "Al", "Al", "Al", "Al", "Al", "Al", "Al", "Al", "Al", "K", "Al", "Al", "Al", "Al", "Al", "Al", "Al", "Al", "Al", "Al", "Al", "Al", "Al", "Al", "Al", "Al", "Al", "Al", "Al", "Al", "Al", "Al", "Al", "Al", "Al", "Al", "Al", "Al", "Al", "Al", "Al", "Al", "Al", "Al", "Al", "Al", "Al", "Al", "Al", "Al", "Al", "Al", "Al", "Al", "Al", "Al", "Al", "Al", "Al", "Al", "Al", "Al", "Al", "Al", "Al", "Al", "Al", "Al", "Al", "Al", "Al", "Al", "Al", "Al"], "cell": [[8.470856, 0.0, 0.0], [0.0, 8.470856, 0.0], [0.0, -1.976533, 22.169873]], "positions": [[0.69965, 6.185454, 17.331588], [2.109737, 0.13551, 16.913713], [0.697429, 1.922402, 18.593934], [2.109737, 4.345536, 18.970367], [0.697121, -1.702778, 19.880831], [2.109737, 0.596445, 20.519602], [0.696427, 2.974532, 21.121755], [2.109737, 5.291833, 21.715502], [0.67927, 1.182774, 0.306321], [2.109737, 3.518315, 1.009597], [0.689866, 5.851023, 1.564996], [2.109737, 8.266272, 2.111774], [0.673244, 2.048777, 2.942329], [2.109737, 6.354382, 3.794132], [0.182083, 6.379187, 5.552525], [2.109737, 0.356543, 4.863751], [0.699346, 2.548144, 16.045445], [2.109737, 4.833248, 15.432731], [0.697661, -1.23683, 14.802917], [2.109737, 1.081107, 14.166125], [0.702517, 3.447958, 13.431116], [2.109737, 5.802431, 12.827771], [0.70349, -0.328025, 12.16736], [2.109737, 2.034063, 11.500258], [0.705652, 4.405908, 10.820873], [2.109737, 6.733895, 10.149804], [0.713565, 0.612696, 9.543139], [2.109737, 3.013112, 8.837018], [0.689066, 5.31501, 8.111966], [2.109737, 7.594055, 7.44347], [0.685734, 1.534505, 6.990083], [2.109737, 3.745345, 5.272958], [3.519823, 6.185454, 17.331588], [4.933757, 0.136558, 16.917724], [3.522045, 1.922402, 18.593934], [4.931649, 4.354582, 18.989293], [3.522352, -1.702778, 19.880831], [4.940528, 0.584412, 20.505187], [3.523046, 2.974532, 21.121755], [4.934536, 5.292682, 21.760011], [3.540204, 1.182774, 0.306321], [4.937451, 3.511592, 0.957207], [3.529608, 5.851023, 1.564996], [4.922682, 8.17737, 2.255115], [3.546229, 2.048777, 2.942329], [4.902232, 4.474536, 3.613201], [4.037391, 6.379187, 5.552525], [4.925686, 0.537379, 4.890106], [3.520127, 2.548144, 16.045445], [4.934092, 4.833506, 15.436905], [3.521813, -1.23683, 14.802917], [4.931469, 1.076717, 14.172168], [3.516956, 3.447958, 13.431116], [4.931777, 5.798385, 12.830067], [3.515983, -0.328025, 12.16736], [4.926261, 2.022972, 11.529868], [3.513821, 4.405908, 10.820873], [4.921639, 6.733254, 10.183668], [3.505908, 0.612696, 9.543139], [4.926689, 2.986456, 8.929316], [3.530407, 5.31501, 8.111966], [4.970425, 7.738551, 7.610003], [3.533739, 1.534505, 6.990083], [5.03614, 3.844299, 6.274063], [6.345165, 6.189224, 17.345298], [7.756572, 0.136558, 16.917724], [6.345165, 1.941736, 18.592289], [7.75868, 4.354582, 18.989293], [6.345165, -1.708805, 19.907088], [7.749801, 0.584412, 20.505187], [6.345165, 2.979055, 21.131182], [7.755793, 5.292682, 21.760011], [6.345165, 1.153604, 0.376894], [7.752878, 3.511592, 0.957207], [6.345165, 5.852225, 1.605781], [7.767648, 8.17737, 2.255115], [6.345165, 2.137774, 3.025979], [7.788098, 4.474536, 3.613201], [6.345165, 6.774163, 4.210828], [7.764644, 0.537379, 4.890106], [6.345165, 2.544573, 16.04044], [7.756237, 4.833506, 15.436905], [6.345165, -1.242038, 14.808968], [7.75886, 1.076717, 14.172168], [6.345165, 3.445077, 13.435158], [7.758553, 5.798385, 12.830067], [6.345165, -0.330474, 12.181936], [7.764068, 2.022972, 11.529868], [6.345165, 4.403191, 10.837243], [7.76869, 6.733254, 10.183668], [6.345165, 0.640598, 9.597685], [7.763641, 2.986456, 8.929316], [6.345165, 5.368765, 8.173724], [7.719904, 7.738551, 7.610003], [6.345165, 1.563438, 6.983517], [7.65419, 3.844299, 6.274063]]}}, {"cell": "Σ9(221) tilt boundary with one K", "site": "interstitial, with the grains slid, 16 neighbours at 2.91–3.74 Å and the next at 3.88", "energy_from_the_grain_eV": -1.464, "k_mesh": [6, 6, 2], "energy_eV": -53414.19284944263, "stress_GPa": [[-0.5686, -0.1207, 0.0018], [-0.1207, -1.6752, 0.1984], [0.0018, 0.1984, -3.3293]], "total_site_moment_bohr_magnetons": 0.0, "start_made_by": "relaxation in the learned potential PET-OMat", "start_angstrom": {"symbols": ["Al", "Al", "Al", "Al", "Al", "Al", "Al", "Al", "Al", "Al", "Al", "Al", "Al", "Al", "Al", "Al", "Al", "Al", "Al", "Al", "Al", "Al", "Al", "Al", "Al", "Al", "Al", "Al", "Al", "Al", "Al", "Al", "Al", "Al", "Al", "Al", "Al", "Al", "Al", "Al", "Al", "Al", "Al", "Al", "Al", "Al", "Al", "Al", "Al", "Al", "Al", "Al", "Al", "Al", "Al", "Al", "Al", "Al", "Al", "Al", "Al", "Al", "Al", "Al", "Al", "Al", "Al", "Al", "Al", "Al", "Al", "Al", "Al", "Al", "Al", "Al", "Al", "Al", "Al", "Al", "Al", "Al", "Al", "Al", "Al", "Al", "Al", "Al", "Al", "Al", "Al", "Al", "Al", "Al", "Al", "Al", "K"], "cell": [[8.470856, 0.0, 0.0], [0.0, 8.470856, 0.0], [0.0, -1.976533, 22.169873]], "positions": [[-0.387625, 4.911667, 17.770277], [2.316487, 1.21342, 16.340612], [0.72327, 1.145438, 18.763595], [1.998714, 3.616442, 19.063621], [0.65386, -2.653422, 20.146416], [2.111982, -0.302194, 20.681214], [0.715846, 2.030333, 21.424071], [2.070261, 4.359877, 22.035793], [0.668991, 0.291306, 0.528852], [2.091687, 2.613182, 1.182581], [0.673163, 4.941437, 1.876072], [2.08184, 7.324224, 2.410187], [0.668821, 1.270777, 3.134202], [2.076845, 3.527756, 3.849592], [0.667104, 5.997423, 4.48983], [2.079044, -0.168219, 4.971916], [0.758042, 3.360834, 15.952635], [2.105371, 5.517776, 14.971157], [0.748962, -0.529804, 14.632751], [2.086197, 1.926342, 13.861753], [0.62114, 4.191177, 13.25812], [2.09713, 6.544143, 12.535604], [0.667572, 0.453923, 12.01831], [2.093163, 2.807792, 11.330708], [0.672245, 5.127571, 10.626155], [2.095804, 7.513099, 10.064285], [0.672502, 1.422989, 9.398517], [2.095311, 3.656342, 8.709146], [0.678691, 6.130091, 8.041237], [2.088462, 8.509378, 7.550149], [0.668328, 2.101922, 6.173715], [2.083516, 4.558345, 6.272168], [5.322032, 5.689688, 17.767558], [5.04396, -0.128874, 16.775511], [3.521611, 1.211707, 18.727188], [4.838123, 3.507201, 19.300038], [3.536341, -2.709032, 20.155637], [4.904638, -0.319544, 20.606862], [3.471311, 2.089299, 21.333067], [4.897562, 4.359264, 22.054975], [3.49482, 0.273405, 0.525878], [4.868588, 2.61095, 1.174208], [3.486057, 4.936245, 1.86019], [4.900438, 7.323672, 2.412728], [3.487329, 1.268997, 3.13461], [4.896564, 3.528361, 3.848629], [3.493739, 5.991207, 4.486791], [4.897687, -0.164778, 4.971438], [3.55127, 3.656024, 16.601761], [4.855732, 5.726352, 15.199076], [3.489983, -0.496541, 14.572491], [4.836041, 1.965026, 14.411165], [3.56791, 4.162284, 13.254728], [4.930243, 6.557194, 12.610045], [3.532618, 0.471454, 12.006513], [4.94625, 2.775649, 11.42104], [3.515772, 5.122344, 10.635698], [4.92192, 7.488593, 10.074809], [3.512788, 1.424139, 9.384818], [4.921146, 3.658895, 8.741115], [3.500976, 6.132542, 8.03748], [4.917718, 8.492911, 7.549167], [3.49336, 2.104711, 6.187724], [4.908103, 4.550111, 6.283673], [7.403292, 7.385977, 18.183535], [7.839612, 0.94072, 16.430706], [6.264818, 1.287182, 18.709083], [7.691748, 3.288416, 19.679037], [6.361058, -2.698405, 20.196645], [7.723967, -0.253286, 20.737677], [6.245057, 2.005845, 21.443047], [7.730859, 4.379033, 22.120641], [6.303882, 0.30321, 0.535177], [7.726817, 2.630098, 1.196341], [6.306572, 4.93655, 1.878866], [7.722972, 7.345383, 2.434286], [6.307834, 1.274539, 3.137252], [7.721621, 3.529577, 3.842042], [6.312994, 5.994338, 4.495673], [7.72326, -0.159621, 4.982103], [6.313413, 3.302741, 16.372984], [7.712982, 5.726159, 15.297448], [6.382393, -0.463741, 14.548686], [7.687114, 1.913626, 13.985736], [6.316925, 4.201296, 13.429982], [7.747931, 6.535065, 12.639297], [6.314108, 0.476056, 12.017209], [7.712922, 2.80124, 11.373422], [6.328137, 5.119206, 10.673721], [7.730909, 7.492347, 10.098082], [6.326137, 1.418193, 9.379975], [7.734613, 3.657098, 8.717228], [6.327191, 6.120065, 8.050854], [7.740036, 8.492146, 7.561429], [6.316624, 2.100942, 6.185032], [7.732501, 4.552901, 6.272815], [2.183578, -1.613157, 17.585409]]}, "relaxed_by_dft_angstrom": {"symbols": ["Al", "Al", "Al", "Al", "Al", "Al", "Al", "Al", "Al", "Al", "Al", "Al", "Al", "Al", "Al", "Al", "Al", "Al", "Al", "Al", "Al", "Al", "Al", "Al", "Al", "Al", "Al", "Al", "Al", "Al", "Al", "Al", "Al", "Al", "Al", "Al", "Al", "Al", "Al", "Al", "Al", "Al", "Al", "Al", "Al", "Al", "Al", "Al", "Al", "Al", "Al", "Al", "Al", "Al", "Al", "Al", "Al", "Al", "Al", "Al", "Al", "Al", "Al", "Al", "Al", "Al", "Al", "Al", "Al", "Al", "Al", "Al", "Al", "Al", "Al", "Al", "Al", "Al", "Al", "Al", "Al", "Al", "Al", "Al", "Al", "Al", "Al", "Al", "Al", "Al", "Al", "Al", "Al", "Al", "Al", "Al", "K"], "cell": [[8.470856, 0.0, 0.0], [0.0, 8.470856, 0.0], [0.0, -1.976533, 22.169873]], "positions": [[-0.407349, 4.928094, 17.754456], [2.288094, 1.205014, 16.413462], [0.714985, 1.159049, 18.776511], [2.019623, 3.605583, 19.120821], [0.648238, -2.648907, 20.14028], [2.108403, -0.316667, 20.672082], [0.710129, 2.037091, 21.419847], [2.069926, 4.370675, 22.021097], [0.66782, 0.293638, 0.529564], [2.085505, 2.609451, 1.166672], [0.669592, 4.955254, 1.871049], [2.079454, 7.326165, 2.427293], [0.669801, 1.246909, 3.168056], [2.078943, 3.515812, 3.828597], [0.667352, 5.971171, 4.438789], [2.08266, -0.186331, 4.98451], [0.760431, 3.356775, 15.970977], [2.103674, 5.505354, 14.999738], [0.743046, -0.502183, 14.628088], [2.089525, 1.924805, 13.898948], [0.63248, 4.196151, 13.261379], [2.098366, 6.558803, 12.566685], [0.672871, 0.457635, 12.022655], [2.089262, 2.806122, 11.337039], [0.673491, 5.138183, 10.635402], [2.093189, 7.516361, 10.061251], [0.671415, 1.41176, 9.401313], [2.091864, 3.653331, 8.717723], [0.677062, 6.140674, 8.03167], [2.089365, 8.51954, 7.54377], [0.672854, 2.135017, 6.126082], [2.08403, 4.564402, 6.270884], [5.321681, 5.665033, 17.762969], [5.050201, -0.139498, 16.829962], [3.524536, 1.223268, 18.739392], [4.8514, 3.513795, 19.299133], [3.550277, -2.700277, 20.142338], [4.898476, -0.322352, 20.621716], [3.470822, 2.085363, 21.339014], [4.905105, 4.363651, 22.035652], [3.491003, 0.279525, 0.526103], [4.874533, 2.607955, 1.164054], [3.487653, 4.95352, 1.848214], [4.900846, 7.324738, 2.425564], [3.486265, 1.245677, 3.164485], [4.897904, 3.512069, 3.835115], [3.493769, 5.962421, 4.427739], [4.899927, -0.178625, 4.98153], [3.55919, 3.617018, 16.590014], [4.857264, 5.711577, 15.217112], [3.487663, -0.490015, 14.582669], [4.85908, 1.939908, 14.365394], [3.552632, 4.167334, 13.263042], [4.923737, 6.562609, 12.627651], [3.525223, 0.473579, 12.022211], [4.934663, 2.776601, 11.418595], [3.510332, 5.129299, 10.646212], [4.916258, 7.495839, 10.070821], [3.511923, 1.413406, 9.39848], [4.917188, 3.659284, 8.745907], [3.496113, 6.138155, 8.032767], [4.916644, 8.500853, 7.541903], [3.497197, 2.136079, 6.13721], [4.901839, 4.56078, 6.285442], [7.406512, 7.389033, 18.170622], [7.819724, 0.947209, 16.485875], [6.269838, 1.295006, 18.732835], [7.691905, 3.315236, 19.625323], [6.363906, -2.693024, 20.17822], [7.718941, -0.261499, 20.722877], [6.25113, 2.015051, 21.438661], [7.733161, 4.3784, 22.095165], [6.30611, 0.29675, 0.537026], [7.724593, 2.625733, 1.185575], [6.309193, 4.950891, 1.87719], [7.725032, 7.340426, 2.44774], [6.308745, 1.248903, 3.163409], [7.723358, 3.512703, 3.836497], [6.313175, 5.972451, 4.452138], [7.722691, -0.177102, 4.993815], [6.326186, 3.321832, 16.32543], [7.731936, 5.711465, 15.291778], [6.37847, -0.471259, 14.556537], [7.706786, 1.910402, 14.002048], [6.317772, 4.201872, 13.406464], [7.745261, 6.548385, 12.645729], [6.31116, 0.476942, 12.033046], [7.718501, 2.799113, 11.374924], [6.325732, 5.126823, 10.676639], [7.728376, 7.500455, 10.086486], [6.322889, 1.407376, 9.39651], [7.733033, 3.655118, 8.724853], [6.323496, 6.128483, 8.043218], [7.734586, 8.503498, 7.552719], [6.318269, 2.139964, 6.15261], [7.731719, 4.564624, 6.27687], [2.189601, -1.631995, 17.579345]]}}, {"cell": "clean Σ5(100) twist boundary", "dft_version": "0.2.0", "k_mesh": [6, 6, 3], "energy_eV": -54036.166328164334, "stress_GPa": [[-0.0822, -0.0, -0.0], [-0.0, -0.0822, -0.0], [-0.0, -0.0, 0.0607]], "total_site_moment_bohr_magnetons": 0.0, "start_made_by": "relaxation in the learned potential PET-OMat", "start_angstrom": {"symbols": ["Al", "Al", "Al", "Al", "Al", "Al", "Al", "Al", "Al", "Al", "Al", "Al", "Al", "Al", "Al", "Al", "Al", "Al", "Al", "Al", "Al", "Al", "Al", "Al", "Al", "Al", "Al", "Al", "Al", "Al", "Al", "Al", "Al", "Al", "Al", "Al", "Al", "Al", "Al", "Al", "Al", "Al", "Al", "Al", "Al", "Al", "Al", "Al", "Al", "Al", "Al", "Al", "Al", "Al", "Al", "Al", "Al", "Al", "Al", "Al", "Al", "Al", "Al", "Al", "Al", "Al", "Al", "Al", "Al", "Al", "Al", "Al", "Al", "Al", "Al", "Al", "Al", "Al", "Al", "Al", "Al", "Al", "Al", "Al", "Al", "Al", "Al", "Al", "Al", "Al", "Al", "Al", "Al", "Al", "Al", "Al", "Al", "Al", "Al", "Al"], "cell": [[8.470856, -2.823619, 0.0], [2.823619, 8.470856, 0.0], [0.0, 0.0, 20.58118]], "positions": [[8.517348, 2.844556, 16.66995], [2.781932, 2.82742, 16.66995], [2.834589, 5.615518, 16.66995], [8.473259, -2.81125, 16.311256], [8.464691, 0.056458, 16.66995], [9.920621, 4.264508, 18.564726], [4.254542, 4.212245, 18.564726], [7.044739, 1.459731, 18.564726], [1.37866, 1.407468, 18.564726], [9.885069, 1.424179, 18.669781], [8.473259, -2.81125, 0.010575], [8.441166, 0.01329, 0.010575], [8.47418, 2.868081, 0.010575], [2.8251, 2.803895, 0.010575], [2.858114, 5.658686, 0.010575], [1.37866, 1.407468, 2.037605], [9.885069, 1.424179, 1.93255], [9.920621, 4.264508, 2.037605], [4.254542, 4.212245, 2.037605], [7.044739, 1.459731, 2.037605], [2.781932, 2.82742, 3.932381], [2.834589, 5.615518, 3.932381], [5.64964, 2.835988, 4.291075], [8.464691, 0.056458, 3.932381], [8.517348, 2.844556, 3.932381], [3.141691, 6.536823, 14.222971], [8.15759, -0.864847, 14.222971], [7.596043, 3.151658, 14.222971], [9.885069, 1.424179, 14.581665], [3.703238, 2.520319, 14.222971], [7.943236, 1.160232, 12.328196], [1.678159, 2.305965, 12.328196], [9.621122, 3.366012, 12.328196], [3.356045, 4.511744, 12.328196], [5.64964, 2.835988, 12.22314], [9.885069, 1.424179, 10.301166], [3.654588, 2.527399, 10.301166], [3.13461, 6.488174, 10.301166], [8.16467, -0.816198, 10.301166], [7.644692, 3.144577, 10.301166], [3.356045, 4.511744, 8.274135], [8.473259, -2.81125, 8.379191], [7.943236, 1.160232, 8.274135], [1.678159, 2.305965, 8.274135], [9.621122, 3.366012, 8.274135], [8.15759, -0.864847, 6.37936], [7.596043, 3.151658, 6.37936], [9.885069, 1.424179, 6.020666], [3.703238, 2.520319, 6.37936], [3.141691, 6.536823, 6.37936], [2.870111, 0.020937, 16.66995], [8.42917, 5.651039, 16.66995], [5.658208, -0.03172, 16.66995], [5.64964, 2.835988, 16.311256], [5.641073, 5.703696, 16.66995], [4.273384, 1.44089, 18.564726], [7.078161, -1.434993, 18.564726], [4.22112, 7.106969, 18.564726], [7.025897, 4.231086, 18.564726], [4.237831, -1.39944, 18.669781], [5.64964, 2.835988, 0.010575], [5.617548, 5.660528, 0.010575], [2.826943, 0.044462, 0.010575], [8.472338, 5.627514, 0.010575], [5.681733, 0.011448, 0.010575], [7.025897, 4.231086, 2.037605], [4.237831, -1.39944, 1.93255], [4.273384, 1.44089, 2.037605], [7.078161, -1.434993, 2.037605], [4.22112, 7.106969, 2.037605], [8.42917, 5.651039, 3.932381], [5.658208, -0.03172, 3.932381], [0.002403, 0.012369, 4.291075], [5.641073, 5.703696, 3.932381], [2.870111, 0.020937, 3.932381], [5.96531, 0.889586, 14.222971], [5.333971, 4.782391, 14.222971], [1.948805, 0.328039, 14.222971], [4.237831, -1.39944, 14.581665], [9.350475, 5.343937, 14.222971], [5.119617, 6.80747, 12.328196], [7.325396, 5.129583, 12.328196], [3.973885, 0.542393, 12.328196], [6.179664, -1.135494, 12.328196], [0.002403, 0.012369, 12.22314], [4.237831, -1.39944, 10.301166], [9.301826, 5.351018, 10.301166], [5.958229, 0.840936, 10.301166], [5.341052, 4.83104, 10.301166], [1.997455, 0.320958, 10.301166], [6.179664, -1.135494, 8.274135], [5.64964, 2.835988, 8.379191], [5.119617, 6.80747, 8.274135], [7.325396, 5.129583, 8.274135], [3.973885, 0.542393, 8.274135], [5.333971, 4.782391, 6.37936], [1.948805, 0.328039, 6.37936], [4.237831, -1.39944, 6.020666], [9.350475, 5.343937, 6.37936], [5.96531, 0.889586, 6.37936]]}, "relaxed_by_dft_angstrom": {"symbols": ["Al", "Al", "Al", "Al", "Al", "Al", "Al", "Al", "Al", "Al", "Al", "Al", "Al", "Al", "Al", "Al", "Al", "Al", "Al", "Al", "Al", "Al", "Al", "Al", "Al", "Al", "Al", "Al", "Al", "Al", "Al", "Al", "Al", "Al", "Al", "Al", "Al", "Al", "Al", "Al", "Al", "Al", "Al", "Al", "Al", "Al", "Al", "Al", "Al", "Al", "Al", "Al", "Al", "Al", "Al", "Al", "Al", "Al", "Al", "Al", "Al", "Al", "Al", "Al", "Al", "Al", "Al", "Al", "Al", "Al", "Al", "Al", "Al", "Al", "Al", "Al", "Al", "Al", "Al", "Al", "Al", "Al", "Al", "Al", "Al", "Al", "Al", "Al", "Al", "Al", "Al", "Al", "Al", "Al", "Al", "Al", "Al", "Al", "Al", "Al"], "cell": [[8.470856, -2.823619, 0.0], [2.823619, 8.470856, 0.0], [0.0, 0.0, 20.58118]], "positions": [[8.516892, 2.835387, 16.662314], [2.782389, 2.836589, 16.662314], [2.825421, 5.615974, 16.662314], [8.473259, -2.811249, 16.359196], [8.47386, 0.056002, 16.662314], [9.909725, 4.260943, 18.573908], [4.250977, 4.223141, 18.573908], [7.048304, 1.448835, 18.573908], [1.389556, 1.411033, 18.573908], [9.885068, 1.424179, 18.658242], [8.473259, -2.811249, 0.010576], [8.453695, 0.012795, 0.010576], [8.473685, 2.855552, 0.010576], [2.825596, 2.816424, 0.010576], [2.845586, 5.659181, 0.010576], [1.389556, 1.411033, 2.028423], [9.885068, 1.424179, 1.944089], [9.909725, 4.260943, 2.028423], [4.250977, 4.223141, 2.028423], [7.048304, 1.448835, 2.028423], [2.782389, 2.836589, 3.940017], [2.825421, 5.615974, 3.940017], [5.64964, 2.835988, 4.243135], [8.47386, 0.056002, 3.940017], [8.516892, 2.835387, 3.940017], [3.134082, 6.541959, 14.230607], [8.165199, -0.869983, 14.230607], [7.590907, 3.144048, 14.230607], [9.885068, 1.424179, 14.533725], [3.708374, 2.527928, 14.230607], [7.933846, 1.153654, 12.319013], [1.684737, 2.296575, 12.319013], [9.614544, 3.375401, 12.319013], [3.365435, 4.518322, 12.319013], [5.64964, 2.835988, 12.234679], [9.885068, 1.424179, 10.301166], [3.66171, 2.53772, 10.301166], [3.12429, 6.495295, 10.301166], [8.174991, -0.823319, 10.301166], [7.637571, 3.134256, 10.301166], [3.365435, 4.518322, 8.283318], [8.473259, -2.811249, 8.367652], [7.933846, 1.153654, 8.283318], [1.684737, 2.296575, 8.283318], [9.614544, 3.375401, 8.283318], [8.165199, -0.869983, 6.371724], [7.590907, 3.144048, 6.371724], [9.885068, 1.424179, 6.068606], [3.708374, 2.527928, 6.371724], [3.134082, 6.541959, 6.371724], [2.869654, 0.011768, 16.662314], [8.429627, 5.660208, 16.662314], [5.649039, -0.031263, 16.662314], [5.64964, 2.835988, 16.359196], [5.650242, 5.703239, 16.662314], [4.262487, 1.437325, 18.573908], [7.074596, -1.424096, 18.573908], [4.224685, 7.096072, 18.573908], [7.036793, 4.234651, 18.573908], [4.237831, -1.39944, 18.658242], [5.64964, 2.835988, 0.010576], [5.630077, 5.660033, 0.010576], [2.826447, 0.031933, 0.010576], [8.472833, 5.640043, 0.010576], [5.669204, 0.011943, 0.010576], [7.036793, 4.234651, 2.028423], [4.237831, -1.39944, 1.944089], [4.262487, 1.437325, 2.028423], [7.074596, -1.424096, 2.028423], [4.224685, 7.096072, 2.028423], [8.429627, 5.660208, 3.940017], [5.649039, -0.031263, 3.940017], [0.002403, 0.01237, 4.243135], [5.650242, 5.703239, 3.940017], [2.869654, 0.011768, 3.940017], [5.957701, 0.894722, 14.230607], [5.34158, 4.777254, 14.230607], [1.943669, 0.32043, 14.230607], [4.237831, -1.39944, 14.533725], [9.355611, 5.351546, 14.230607], [5.110227, 6.800892, 12.319013], [7.331974, 5.120194, 12.319013], [3.967307, 0.551783, 12.319013], [6.189053, -1.128916, 12.319013], [0.002403, 0.01237, 12.234679], [4.237831, -1.39944, 10.301166], [9.308947, 5.361338, 10.301166], [5.947909, 0.848057, 10.301166], [5.351372, 4.823919, 10.301166], [1.990334, 0.310638, 10.301166], [6.189053, -1.128916, 8.283318], [5.64964, 2.835988, 8.367652], [5.110227, 6.800892, 8.283318], [7.331974, 5.120194, 8.283318], [3.967307, 0.551783, 8.283318], [5.34158, 4.777254, 6.371724], [1.943669, 0.32043, 6.371724], [4.237831, -1.39944, 6.068606], [9.355611, 5.351546, 6.371724], [5.957701, 0.894722, 6.371724]]}}, {"cell": "Σ5(100) twist boundary with one K", "site": "in place of one Al, with the grains slid, 12 neighbours at 3.05–3.10 Å and the next at 3.87", "energy_from_the_grain_eV": -1.214, "k_mesh": [6, 6, 3], "energy_eV": -55036.15315668493, "stress_GPa": [[-1.1753, -0.0002, -0.0026], [-0.0002, -1.1746, 0.0033], [-0.0026, 0.0033, -1.2046]], "total_site_moment_bohr_magnetons": 0.0, "start_made_by": "relaxation in the learned potential PET-OMat", "start_angstrom": {"symbols": ["Al", "Al", "Al", "Al", "Al", "Al", "Al", "Al", "Al", "Al", "Al", "Al", "Al", "Al", "Al", "Al", "Al", "Al", "Al", "Al", "Al", "Al", "Al", "Al", "Al", "Al", "Al", "Al", "Al", "Al", "Al", "Al", "Al", "Al", "Al", "Al", "Al", "Al", "Al", "Al", "Al", "Al", "Al", "Al", "Al", "Al", "K", "Al", "Al", "Al", "Al", "Al", "Al", "Al", "Al", "Al", "Al", "Al", "Al", "Al", "Al", "Al", "Al", "Al", "Al", "Al", "Al", "Al", "Al", "Al", "Al", "Al", "Al", "Al", "Al", "Al", "Al", "Al", "Al", "Al", "Al", "Al", "Al", "Al", "Al", "Al", "Al", "Al", "Al", "Al", "Al", "Al", "Al", "Al", "Al", "Al", "Al", "Al", "Al", "Al"], "cell": [[8.470856, -2.823619, 0.0], [2.823619, 8.470856, 0.0], [0.0, 0.0, 20.58118]], "positions": [[8.705098, 2.256384, 16.667414], [3.120147, 2.235153, 16.666872], [3.099932, 5.098809, 16.320997], [8.745744, -3.323758, 16.722422], [8.814249, -0.538752, 16.666872], [10.170933, 3.647557, 18.561162], [4.503663, 3.732858, 18.561162], [7.312668, 0.83835, 18.561162], [1.708182, 0.866487, 18.657632], [10.203813, 0.887393, 18.537266], [8.714252, -3.364351, -0.040946], [8.777007, -0.507307, -0.040946], [8.745299, 2.246712, -0.003081], [3.151685, 2.279097, -0.040946], [3.096581, 5.098856, -0.025602], [1.708182, 0.866487, 1.871177], [10.196052, 0.85294, 1.968195], [10.195446, 3.645193, 1.972365], [4.47915, 3.735221, 1.972365], [7.310305, 0.813837, 1.972365], [3.055325, 2.268747, 3.896602], [3.099932, 5.098809, 4.198976], [5.821801, 2.221286, 3.806089], [8.780655, -0.603574, 3.896602], [8.809325, 2.154652, 3.861638], [2.784941, 7.043584, 14.258085], [7.880423, -0.23747, 14.258085], [7.339392, 3.678935, 14.60525], [9.636427, 1.950457, 14.20428], [3.430781, 3.165862, 14.258085], [7.590982, 1.73435, 12.365645], [1.433052, 2.787022, 12.363772], [9.283567, 3.951771, 12.365645], [3.118484, 5.104928, 12.253683], [5.398909, 3.4307, 12.386368], [9.592918, 1.946369, 10.379624], [3.406726, 3.101493, 10.36048], [2.808261, 7.112636, 10.36048], [7.95021, -0.265473, 10.36048], [7.337418, 3.676226, 10.382547], [3.118484, 5.104928, 8.471309], [8.242189, -2.177612, 8.281015], [7.610274, 1.675598, 8.426949], [1.486948, 2.779494, 8.301738], [9.342319, 3.971063, 8.426949], [7.945237, -0.100391, 6.342122], [7.339392, 3.678935, 6.051465], [9.837584, 1.872692, 6.426339], [3.56786, 3.101048, 6.342122], [2.647862, 7.108398, 6.342122], [3.059893, -0.568644, 16.666872], [8.765977, 5.056739, 16.667414], [5.92355, -0.548427, 16.320997], [5.923533, 2.325513, 16.722964], [5.992664, 5.107078, 16.667414], [4.534483, 0.823692, 18.557989], [7.316494, -1.914133, 18.557989], [4.488802, 6.474799, 18.557989], [7.355418, 3.690106, 18.666879], [4.556329, -1.947014, 18.540439], [5.917214, 2.285266, -0.003081], [5.955767, 5.113352, -0.003081], [3.10044, -0.603486, -0.040946], [8.772342, 5.100337, -0.003081], [5.920199, -0.548382, -0.025602], [7.355418, 3.690106, 2.005068], [4.558692, -1.922501, 1.993088], [4.500031, 0.831453, 1.947472], [7.350946, -1.921894, 1.947472], [4.496563, 6.509252, 1.947472], [8.867709, 5.160966, 3.861638], [5.92355, -0.548427, 4.198976], [0.33971, -0.533732, 3.841053], [5.888437, 5.20881, 3.861638], [3.093487, -0.503821, 3.896602], [5.600833, 1.399776, 14.259829], [5.060233, 5.417494, 14.259829], [1.692155, 0.855316, 14.603751], [3.992619, -0.865435, 14.202536], [9.085744, 5.986052, 14.259829], [4.782333, 7.39372, 12.363772], [7.09526, 5.622774, 12.365645], [3.624197, 1.143123, 12.363772], [5.942103, -0.542309, 12.253683], [-0.236196, 0.592112, 12.384495], [3.92554, -0.839406, 10.36048], [9.091806, 5.945251, 10.379624], [5.594037, 1.445258, 10.379624], [5.10645, 5.419609, 10.379624], [1.690182, 0.852608, 10.3339], [5.942103, -0.542309, 8.471309], [5.340157, 3.411409, 8.406226], [4.728437, 7.401249, 8.301738], [7.075968, 5.681525, 8.426949], [3.616668, 1.089228, 8.301738], [4.859076, 5.49526, 6.370789], [1.692155, 0.855316, 6.001976], [3.927805, -1.002513, 6.397672], [9.16351, 6.187208, 6.370789], [5.523067, 1.198619, 6.370789]]}, "relaxed_by_dft_angstrom": {"symbols": ["Al", "Al", "Al", "Al", "Al", "Al", "Al", "Al", "Al", "Al", "Al", "Al", "Al", "Al", "Al", "Al", "Al", "Al", "Al", "Al", "Al", "Al", "Al", "Al", "Al", "Al", "Al", "Al", "Al", "Al", "Al", "Al", "Al", "Al", "Al", "Al", "Al", "Al", "Al", "Al", "Al", "Al", "Al", "Al", "Al", "Al", "K", "Al", "Al", "Al", "Al", "Al", "Al", "Al", "Al", "Al", "Al", "Al", "Al", "Al", "Al", "Al", "Al", "Al", "Al", "Al", "Al", "Al", "Al", "Al", "Al", "Al", "Al", "Al", "Al", "Al", "Al", "Al", "Al", "Al", "Al", "Al", "Al", "Al", "Al", "Al", "Al", "Al", "Al", "Al", "Al", "Al", "Al", "Al", "Al", "Al", "Al", "Al", "Al", "Al"], "cell": [[8.470856, -2.823619, 0.0], [2.823619, 8.470856, 0.0], [0.0, 0.0, 20.58118]], "positions": [[8.705579, 2.271787, 16.666147], [3.115403, 2.225661, 16.665482], [3.106678, 5.097313, 16.372976], [8.753717, -3.325952, 16.66906], [8.803971, -0.547324, 16.669328], [10.179308, 3.658136, 18.560526], [4.510729, 3.71251, 18.561907], [7.319936, 0.851933, 18.56308], [1.700026, 0.862117, 18.638416], [10.193495, 0.879988, 18.560617], [8.731172, -3.3662, -0.032041], [8.765144, -0.524044, -0.031182], [8.751935, 2.266496, -0.003362], [3.136473, 2.268833, -0.031008], [3.108214, 5.098388, -0.0199], [1.699054, 0.862003, 1.904058], [10.191633, 0.851934, 1.96287], [10.201829, 3.65944, 1.97925], [4.487409, 3.711558, 1.978414], [7.318938, 0.829306, 1.97813], [3.059708, 2.252472, 3.906535], [3.10672, 5.096566, 4.167732], [5.842566, 2.220397, 3.849452], [8.776359, -0.601509, 3.904556], [8.810008, 2.181458, 3.850634], [2.79612, 7.036781, 14.256765], [7.868201, -0.234973, 14.257926], [7.341829, 3.685686, 14.554253], [9.639703, 1.963234, 14.256184], [3.417248, 3.164304, 14.253781], [7.607121, 1.736514, 12.360639], [1.420779, 2.807855, 12.362166], [9.295988, 3.953182, 12.358624], [3.109796, 5.101213, 12.273515], [5.393186, 3.424212, 12.361261], [9.598928, 1.963862, 10.369153], [3.398535, 3.100027, 10.35678], [2.818882, 7.099624, 10.35585], [7.935283, -0.259568, 10.354481], [7.343876, 3.685043, 10.358085], [3.109462, 5.098826, 8.440255], [8.231055, -2.1918, 8.30682], [7.625469, 1.683097, 8.403525], [1.465313, 2.799373, 8.309859], [9.348717, 3.967699, 8.404484], [7.925666, -0.125677, 6.360854], [7.344095, 3.688632, 6.056924], [9.816156, 1.882442, 6.372123], [3.527384, 3.106231, 6.363688], [2.684789, 7.093074, 6.360538], [3.061632, -0.555728, 16.666397], [8.758213, 5.045897, 16.665703], [5.929743, -0.549669, 16.372684], [5.934101, 2.32456, 16.668856], [5.983239, 5.096017, 16.66904], [4.539758, 0.837043, 18.560681], [7.325999, -1.937326, 18.561858], [4.498456, 6.491043, 18.563031], [7.34706, 3.685906, 18.649137], [4.54832, -1.95165, 18.560875], [5.926289, 2.27953, -0.004398], [5.939814, 5.103494, -0.00286], [3.103873, -0.576764, -0.030838], [8.764884, 5.093669, -0.003711], [5.93203, -0.548676, -0.019851], [7.346291, 3.685892, 2.004901], [4.54822, -1.928535, 1.97977], [4.511537, 0.838841, 1.962729], [7.355805, -1.938112, 1.960857], [4.498419, 6.519898, 1.960834], [8.850618, 5.152764, 3.850136], [5.932656, -0.54803, 4.167252], [0.337719, -0.530327, 3.905545], [5.87645, 5.187531, 3.847783], [3.089997, -0.500736, 3.906308], [5.616133, 1.393184, 14.258847], [5.048444, 5.415476, 14.259852], [1.694655, 0.862406, 14.55699], [3.996618, -0.857644, 14.254178], [9.068117, 5.984014, 14.25664], [4.795156, 7.390673, 12.362909], [7.079982, 5.63783, 12.360045], [3.641296, 1.139849, 12.361319], [5.933865, -0.546926, 12.272726], [-0.247278, 0.589609, 12.3638], [3.932968, -0.840303, 10.357394], [9.068011, 5.942806, 10.367382], [5.619464, 1.433077, 10.367197], [5.090962, 5.408637, 10.367854], [1.698215, 0.861564, 10.335115], [5.932344, -0.548098, 8.439634], [5.339752, 3.405848, 8.403315], [4.751782, 7.396933, 8.309149], [7.064367, 5.690714, 8.404348], [3.634232, 1.094457, 8.310674], [4.869213, 5.495687, 6.366789], [1.695227, 0.861903, 6.061393], [3.93904, -0.967545, 6.364207], [9.148877, 6.162199, 6.369078], [5.537811, 1.215532, 6.370693]]}}, {"cell": "Σ5(100) twist boundary with one K", "site": "in place of one Al, 1.0 Å from site 3, with like sites only 2.79 Å apart, 6 neighbours at 3.03–3.15 Å and the next at 3.31", "energy_from_the_grain_eV": -0.58, "k_mesh": [6, 6, 3], "energy_eV": -55035.41781479043, "stress_GPa": [[-1.6457, -0.0054, 0.6209], [-0.0054, -1.8738, -0.1822], [0.6209, -0.1822, -1.8806]], "total_site_moment_bohr_magnetons": 0.0, "start_made_by": "relaxation in the learned potential PET-OMat", "start_angstrom": {"symbols": ["Al", "Al", "Al", "Al", "Al", "Al", "Al", "Al", "Al", "Al", "Al", "Al", "Al", "Al", "Al", "Al", "Al", "Al", "Al", "Al", "Al", "Al", "Al", "Al", "Al", "Al", "Al", "Al", "Al", "Al", "Al", "Al", "Al", "Al", "Al", "Al", "Al", "Al", "Al", "Al", "Al", "Al", "K", "Al", "Al", "Al", "Al", "Al", "Al", "Al", "Al", "Al", "Al", "Al", "Al", "Al", "Al", "Al", "Al", "Al", "Al", "Al", "Al", "Al", "Al", "Al", "Al", "Al", "Al", "Al", "Al", "Al", "Al", "Al", "Al", "Al", "Al", "Al", "Al", "Al", "Al", "Al", "Al", "Al", "Al", "Al", "Al", "Al", "Al", "Al", "Al", "Al", "Al", "Al", "Al", "Al", "Al", "Al", "Al", "Al"], "cell": [[8.470856, -2.823619, 0.0], [2.823619, 8.470856, 0.0], [0.0, 0.0, 20.58118]], "positions": [[8.664184, 2.790798, 16.671605], [2.935209, 2.771334, 16.724332], [3.041154, 5.541121, 16.599272], [8.55358, -2.854227, 16.452611], [8.691722, -0.005109, 16.72721], [10.108361, 4.177718, 18.555034], [4.444686, 4.1668, 18.588386], [7.242252, 1.372619, 18.568826], [1.586131, 1.318077, 18.600052], [10.099689, 1.390256, 18.640241], [8.697574, -2.927531, -0.031414], [8.712517, -0.063627, -0.020621], [8.709232, 2.788819, -0.021463], [3.045279, 2.736021, -0.04045], [3.074919, 5.603437, -0.019271], [1.689247, 1.274517, 1.953485], [10.154457, 1.395943, 1.900539], [10.105865, 4.157836, 2.039681], [4.496121, 4.137569, 1.912487], [7.366321, 1.406142, 1.951423], [3.085004, 2.738912, 3.775477], [3.097888, 5.55288, 3.919478], [5.806923, 2.614325, 3.97662], [8.827847, -0.036721, 3.781665], [8.789868, 2.72453, 4.132882], [2.940147, 6.691947, 14.26244], [7.961265, -0.709568, 14.351656], [7.452231, 3.297177, 14.368613], [9.772827, 1.484084, 14.525336], [3.565042, 2.676985, 14.239668], [7.730793, 1.295255, 12.426421], [1.489604, 2.428505, 12.406246], [9.410391, 3.484296, 12.414288], [3.162492, 4.670431, 12.378311], [5.469057, 3.012945, 12.337286], [9.617455, 1.566026, 10.383735], [3.391148, 2.705994, 10.423913], [2.945729, 6.70701, 10.484202], [8.023222, -0.633165, 10.356579], [7.390293, 3.283692, 10.407624], [2.897416, 4.716045, 8.365843], [8.327447, -2.577597, 8.401034], [7.644624, 1.606423, 7.517823], [1.638908, 2.294328, 8.198953], [9.461205, 3.799459, 8.654111], [8.047671, -1.111706, 6.014972], [7.111518, 4.107451, 5.705667], [10.276174, 0.995383, 5.902079], [3.929278, 2.022436, 6.157179], [2.53445, 6.592972, 6.335277], [3.027082, -0.041194, 16.67296], [8.583484, 5.595954, 16.717994], [5.873034, -0.108472, 16.607765], [5.721872, 2.79129, 16.469074], [5.868853, 5.636643, 16.717725], [4.463903, 1.347275, 18.562941], [7.273091, -1.490818, 18.584859], [4.419155, 7.011948, 18.554072], [7.232883, 4.154626, 18.605537], [4.460708, -1.445058, 18.644606], [5.872901, 2.744002, -0.01723], [5.884332, 5.582088, -0.00977], [3.060233, -0.083094, -0.023869], [8.699096, 5.564592, -0.011546], [5.913478, -0.070585, -0.007578], [7.325304, 4.137067, 2.025705], [4.490142, -1.508063, 1.966611], [4.485129, 1.282121, 1.919066], [7.363121, -1.546609, 1.911519], [4.481592, 7.006667, 1.981049], [8.740183, 5.618043, 4.000881], [6.05321, -0.104345, 3.733024], [0.300915, -0.114449, 4.031785], [5.853871, 5.568667, 3.835801], [3.230515, -0.09303, 4.095919], [5.751068, 1.055843, 14.278778], [5.124137, 4.925072, 14.343758], [1.83294, 0.483856, 14.363231], [4.144971, -1.336977, 14.530136], [9.232807, 5.50789, 14.238909], [4.938802, 6.96338, 12.445136], [7.124608, 5.244307, 12.437722], [3.778022, 0.704804, 12.354164], [6.003347, -0.923195, 12.390102], [-0.118985, 0.226083, 12.354279], [3.973472, -1.313207, 10.421237], [9.124837, 5.559285, 10.601088], [5.729183, 1.077876, 10.366071], [5.089348, 4.980861, 10.433143], [1.807856, 0.436769, 10.351351], [5.993396, -1.073825, 8.645495], [5.090957, 3.122288, 8.40769], [4.71938, 6.785737, 8.356411], [7.010308, 5.09592, 8.41729], [3.811814, 0.566735, 8.399915], [4.511154, 4.625742, 6.119853], [1.773821, 0.199637, 6.373292], [3.519253, -1.833716, 6.286547], [9.025688, 5.586671, 6.658097], [5.443386, -0.161812, 6.184883]]}, "relaxed_by_dft_angstrom": {"symbols": ["Al", "Al", "Al", "Al", "Al", "Al", "Al", "Al", "Al", "Al", "Al", "Al", "Al", "Al", "Al", "Al", "Al", "Al", "Al", "Al", "Al", "Al", "Al", "Al", "Al", "Al", "Al", "Al", "Al", "Al", "Al", "Al", "Al", "Al", "Al", "Al", "Al", "Al", "Al", "Al", "Al", "Al", "K", "Al", "Al", "Al", "Al", "Al", "Al", "Al", "Al", "Al", "Al", "Al", "Al", "Al", "Al", "Al", "Al", "Al", "Al", "Al", "Al", "Al", "Al", "Al", "Al", "Al", "Al", "Al", "Al", "Al", "Al", "Al", "Al", "Al", "Al", "Al", "Al", "Al", "Al", "Al", "Al", "Al", "Al", "Al", "Al", "Al", "Al", "Al", "Al", "Al", "Al", "Al", "Al", "Al", "Al", "Al", "Al", "Al"], "cell": [[8.470856, -2.823619, 0.0], [2.823619, 8.470856, 0.0], [0.0, 0.0, 20.58118]], "positions": [[8.671409, 2.795086, 16.667528], [2.95813, 2.766345, 16.73024], [3.054711, 5.527623, 16.604398], [8.589148, -2.859777, 16.444459], [8.696957, -0.006091, 16.718606], [10.117968, 4.177162, 18.5598], [4.457912, 4.16485, 18.594221], [7.254026, 1.371477, 18.57198], [1.595588, 1.320985, 18.598747], [10.099621, 1.381591, 18.6464], [8.700446, -2.911251, -0.016309], [8.702528, -0.05813, -0.008086], [8.70729, 2.792907, -0.015476], [3.044402, 2.739949, -0.022994], [3.074036, 5.602112, -0.009876], [1.66142, 1.299606, 1.978117], [10.142649, 1.384894, 1.916036], [10.113386, 4.168625, 2.033493], [4.49081, 4.148647, 1.930131], [7.349242, 1.408027, 1.963018], [3.075866, 2.752808, 3.788597], [3.087907, 5.565106, 3.931438], [5.801494, 2.653706, 4.015618], [8.791368, -0.032641, 3.831485], [8.765519, 2.728455, 4.085283], [2.927543, 6.691701, 14.265827], [7.942593, -0.726303, 14.345208], [7.439299, 3.289054, 14.351517], [9.751717, 1.498967, 14.536802], [3.53354, 2.663514, 14.22935], [7.726381, 1.285839, 12.422906], [1.472843, 2.419367, 12.394339], [9.401574, 3.481701, 12.397477], [3.144907, 4.663171, 12.379415], [5.451987, 2.990056, 12.325119], [9.613646, 1.562805, 10.369172], [3.389981, 2.684641, 10.407782], [2.940176, 6.672993, 10.466528], [8.0113, -0.635584, 10.341379], [7.394711, 3.265738, 10.394505], [2.932022, 4.700145, 8.365987], [8.333288, -2.613277, 8.42791], [7.656454, 1.62059, 7.48796], [1.618603, 2.31399, 8.215117], [9.477284, 3.75927, 8.612217], [8.063777, -1.113679, 6.097065], [7.129077, 4.118972, 5.71618], [10.297664, 1.046515, 5.872021], [3.925282, 2.035091, 6.168213], [2.636611, 6.626708, 6.37834], [3.032822, -0.034706, 16.674227], [8.606132, 5.598336, 16.719495], [5.883609, -0.115529, 16.613574], [5.758645, 2.783357, 16.460135], [5.874884, 5.635583, 16.71218], [4.4756, 1.348727, 18.569093], [7.286012, -1.489485, 18.587571], [4.424913, 7.012544, 18.558313], [7.24207, 4.157271, 18.596104], [4.457317, -1.44666, 18.648862], [5.878144, 2.752027, -0.015181], [5.872857, 5.586295, -0.003868], [3.052128, -0.069449, -0.012719], [8.700967, 5.563842, -0.0033], [5.910836, -0.068967, -0.003482], [7.299424, 4.147808, 2.017553], [4.475783, -1.497952, 1.954105], [4.48169, 1.308927, 1.92971], [7.355038, -1.533123, 1.941558], [4.466568, 7.023725, 1.997495], [8.719363, 5.612209, 3.969675], [6.026762, -0.08697, 3.730119], [0.277835, -0.092836, 4.094998], [5.837295, 5.578761, 3.846063], [3.207388, -0.071178, 4.072297], [5.741411, 1.041474, 14.276366], [5.098511, 4.909913, 14.346733], [1.817073, 0.472498, 14.35018], [4.123011, -1.32954, 14.540905], [9.198535, 5.4967, 14.223135], [4.926293, 6.946036, 12.443483], [7.110423, 5.232106, 12.421876], [3.772268, 0.6823, 12.358538], [5.99291, -0.943669, 12.374367], [-0.147847, 0.202604, 12.334873], [3.982924, -1.313172, 10.407188], [9.107239, 5.534007, 10.54215], [5.745524, 1.049318, 10.351231], [5.090187, 4.967786, 10.429259], [1.802044, 0.427669, 10.356045], [5.996662, -1.090153, 8.594382], [5.124271, 3.112143, 8.427306], [4.766646, 6.805884, 8.368394], [7.031963, 5.102962, 8.402085], [3.817553, 0.567362, 8.387453], [4.533284, 4.638374, 6.134875], [1.810574, 0.226012, 6.388141], [3.556496, -1.819553, 6.243091], [9.046704, 5.559255, 6.633299], [5.465239, -0.144391, 6.1897]]}}], "run_times": ["r²SCAN equation of state in the DFT code (1 atoms): 5 s on 16 vCPUs (AMD EPYC).", "vibrations with the learned potential PET-OMat (108 atoms): 67 s on 16 vCPUs (Intel Xeon).", "search for sites, and vibrations, with the learned potential PET-OMat, 4 runs (88 to 108 atoms): 69 to 342 s each on 16 vCPUs (AMD EPYC, Intel Xeon).", "r²SCAN relaxation, 14 runs (88 to 108 atoms): 35 to 961 s each on 16 vCPUs (AMD EPYC, Intel Xeon).", "search for the boundary's structure with the learned potential PET-OMat, 3 runs (88 to 100 atoms): 37 to 52 s each on 16 vCPUs (Intel Xeon)."]}